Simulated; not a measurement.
{"material": "Ti in Pt at 500 K", "family": "solutes at the grain boundaries of a chip's metals", "design": {"metal": "Pt", "solute": "Ti", "kelvin": 500}, "subject": "A solute's segregation to high-angle grain boundaries of a metal", "method": "The DFT code: r²SCAN with PAW at 420 eV and Gaussian smearing of 0.2 eV, extrapolated to none, with spin where the host is Ni, and a starting spin on solutes that may keep one. One solute lies in a cube of 108 atoms, or at one of three high-angle boundaries in a periodic bicrystal of 88 to 100. The learned potential PET-OMat (or PET-MAD, for O and F in Ni) picks up to four sites at each, and DFT relaxes them. The boundaries' widths, the harmonic vibrations and the thermal expansion come from such a potential. White and Coghlan's isotherm combines the sites. Each energy is corrected, from DFT's stress, for the strain that the cell would release if the grain could swell or the boundary widen. The boundary's stiffness is the potential's.", "check_against_measurements": {"summary": "Fourteen pairs, eleven in Cu or Ni and one each in Al, Pt and Nb, were compared with tracer diffusion, Auger spectra, microanalysis and boundary energies (among them Divinski and co-workers' on Ag, Bi, Ge and Ni in Cu), whose methods can differ by 0.3 eV, and by 0.9 for Fe in Cu. The change between two solutes, which was tested only in Cu and Ni, was 0.28 eV off, against 0.46 for predicting no change (in Cu alone, 0.27 against 0.34), with 17 of 18 large changes in the right direction, and our values were on average 0.2 eV too strong, and up to 0.5, or 0.7 for Co in Nb, a metal that isn't offered because one of our boundaries in it is unsound. The measured values were about 0.6 of ours, so the error grows with the strength, and none stronger than −1.1 eV was checked outside Fe. In Fe, which isn't offered, ten pairs did worse than predicting no change (0.55 against 0.35). Six more pairs, whose measurements are probably only bounds, came out 0.2 to 0.7 eV stronger than those, and nothing checks a solute in Ag, the deepest site or the added volume. The clean boundaries' energies, which the reports print, failed a check against hot metals (0.92 J/m² in Cu, against 0.63).", "properties": {"free energy of segregation to the boundaries": {"bar": "missed, with an error in a change of 0.28 eV on the fourteen pairs that we picked after seeing the measurements and before calculating, which is just at the bar and beats the 0.46 of predicting no change, and of 0.47 eV, with 12 of 18 large changes in the right direction, under the rules as first written, where predicting no change gives 0.39", "least_change_taken_as_resolved": "0.55 eV"}}, "failed": {"a clean boundary's energy": "an error in a change of 0.60 in the logarithm, against a bar of 0.30 and 0.50 for predicting no change"}}, "limits": "Three ordered boundaries stand for a polycrystal's. The sites fill independently, so solutes neither attract nor repel one another, beyond their own images 7 to 10 Å away. Whether the solute would dissolve or precipitate isn't tested. A site is set aside if the boundary rebuilds around it and stays so without the solute. In the small cell one grain can slide about 1 Å towards a solute. Such sites are kept, and their number is rough. A solute with no preference comes out near −0.05 eV, since the sites that are counted can make several monolayers. A solute with spin starts from one state in each cell, and no lower one is sought. In test cells of non-magnetic metals, of which only Cu's had a grain boundary, other starts lowered none by more than 0.13 eV, except Co in Au (0.7 eV).", "values": [{"property": "volume that one dissolved atom adds", "value": -0.824, "unit": "Å³"}, {"property": "free energy of segregation to the boundaries", "value": -0.036, "unit": "eV"}, {"property": "segregation energy at the deepest site that was calculated", "value": -0.182, "unit": "eV"}], "free_energy_of_segregation_eV_by_kelvin": {"400": -0.062, "500": -0.036, "600": -0.01, "700": 0.014, "800": 0.037, "900": 0.059}, "report": "Pt is fcc here, with a = 3.940 Å and a bulk modulus of 272 GPa.\nIn the grain, Ti (in place of one Pt, 12 neighbours at 2.74 Å and the next at 3.95) changes the volume by -0.82 Å³, or -5% of one Pt atom's. The learned potential PET-OMat relaxed that cell, and r²SCAN relaxed it further.\nThe energy to move one Ti from the grain to each site, without vibrations, so that a negative one attracts it. The learned potential PET-OMat picked and first relaxed these sites, and r²SCAN in the DFT code relaxed them further wherever its forces asked for that. A site's number names a place in that clean boundary, and is the same for every solute in this metal. Its count can take in other sites that are nearly alike.\n  Σ5(210) tilt, clean 0.95 J/m² at 0 K:\n    -0.05 eV, counted as 5.8 sites/nm² (in place of one Pt, 0.1 Å from site 8, 12 neighbours at 2.64–2.82 Å and the next at 3.94)\n    -0.01 eV, counted as 5.8 sites/nm² (in place of one Pt, 0.1 Å from site 6, 12 neighbours at 2.63–2.84 Å and the next at 3.86)\n    +0.06 eV, counted as 5.8 sites/nm² (in place of one Pt, 0.2 Å from site 9, with like sites only 2.76 Å apart, 12 neighbours at 2.62–2.80 Å and the next at 3.94)\n  Σ9(221) tilt, clean 0.64 J/m² at 0 K:\n    -0.17 eV, counted as 4.3 sites/nm² (in place of one Pt, 0.1 Å from site 8, with like sites only 2.78 Å apart, 12 neighbours at 2.66–2.82 Å and the next at 3.89)\n    -0.04 eV, counted as 4.3 sites/nm² (in place of one Pt, 0.0 Å from site 5, with like sites only 2.76 Å apart, 12 neighbours at 2.72–2.84 Å and the next at 3.84)\n    +0.23 eV, counted as 8.6 sites/nm² (in place of one Pt, 0.1 Å from site 10, with like sites only 2.77 Å apart, 12 neighbours at 2.69–2.79 Å and the next at 3.90)\n  Σ5(100) twist, clean 0.62 J/m² at 0 K:\n    -0.18 eV, counted as 23.2 sites/nm² (in place of one Pt, 0.0 Å from site 4, 12 neighbours at 2.71–2.73 Å and the next at 3.96)\n    +0.35 eV, counted as 20.6 sites/nm² (in place of one Pt, 0.1 Å from site 1, with like sites only 2.56 Å apart, 10 neighbours at 2.46–2.82 Å and the next at 3.52)\nTo the three boundaries together, at 500 K and a quarter of a monolayer, the free energy of segregation is -0.04 eV. It would be -0.15 without the vibrations and thermal expansion, which are the learned potential's, on the structures that it relaxed.", "cells": [{"cell": "clean grain", "k_mesh": [6, 6, 6], "energy_eV": -1353972.806777636, "stress_GPa": [[-0.2623, 0.0, -0.0], [0.0, -0.2623, 0.0], [-0.0, 0.0, -0.2623]], "total_site_moment_bohr_magnetons": 0.0, "start_made_by": "the ideal lattice", "start_angstrom": {"symbols": ["Pt", "Pt", "Pt", "Pt", "Pt", "Pt", "Pt", "Pt", "Pt", "Pt", "Pt", "Pt", "Pt", "Pt", "Pt", "Pt", "Pt", "Pt", "Pt", "Pt", "Pt", "Pt", "Pt", "Pt", "Pt", "Pt", "Pt", "Pt", "Pt", "Pt", "Pt", "Pt", "Pt", "Pt", "Pt", "Pt", "Pt", "Pt", "Pt", "Pt", "Pt", "Pt", "Pt", "Pt", "Pt", "Pt", "Pt", "Pt", "Pt", "Pt", "Pt", "Pt", "Pt", "Pt", "Pt", "Pt", "Pt", "Pt", "Pt", "Pt", "Pt", "Pt", "Pt", "Pt", "Pt", "Pt", "Pt", "Pt", "Pt", "Pt", "Pt", "Pt", "Pt", "Pt", "Pt", "Pt", "Pt", "Pt", "Pt", "Pt", "Pt", "Pt", "Pt", "Pt", "Pt", "Pt", "Pt", "Pt", "Pt", "Pt", "Pt", "Pt", "Pt", "Pt", "Pt", "Pt", "Pt", "Pt", "Pt", "Pt", "Pt", "Pt", "Pt", "Pt", "Pt", "Pt", "Pt", "Pt"], "cell": [[11.8194, 0.0, 0.0], [0.0, 11.8194, 0.0], [0.0, 0.0, 11.8194]], "positions": [[0.0, 0.0, 0.0], [0.0, 1.9699, 1.9699], [1.9699, 0.0, 1.9699], [1.9699, 1.9699, 0.0], [0.0, 0.0, 3.9398], [0.0, 1.9699, 5.9097], [1.9699, 0.0, 5.9097], [1.9699, 1.9699, 3.9398], [0.0, 0.0, 7.8796], [0.0, 1.9699, 9.8495], [1.9699, 0.0, 9.8495], [1.9699, 1.9699, 7.8796], [0.0, 3.9398, 0.0], [0.0, 5.9097, 1.9699], [1.9699, 3.9398, 1.9699], [1.9699, 5.9097, 0.0], [0.0, 3.9398, 3.9398], [0.0, 5.9097, 5.9097], [1.9699, 3.9398, 5.9097], [1.9699, 5.9097, 3.9398], [0.0, 3.9398, 7.8796], [0.0, 5.9097, 9.8495], [1.9699, 3.9398, 9.8495], [1.9699, 5.9097, 7.8796], [0.0, 7.8796, 0.0], [0.0, 9.8495, 1.9699], [1.9699, 7.8796, 1.9699], [1.9699, 9.8495, 0.0], [0.0, 7.8796, 3.9398], [0.0, 9.8495, 5.9097], [1.9699, 7.8796, 5.9097], [1.9699, 9.8495, 3.9398], [0.0, 7.8796, 7.8796], [0.0, 9.8495, 9.8495], [1.9699, 7.8796, 9.8495], [1.9699, 9.8495, 7.8796], [3.9398, 0.0, 0.0], [3.9398, 1.9699, 1.9699], [5.9097, 0.0, 1.9699], [5.9097, 1.9699, 0.0], [3.9398, 0.0, 3.9398], [3.9398, 1.9699, 5.9097], [5.9097, 0.0, 5.9097], [5.9097, 1.9699, 3.9398], [3.9398, 0.0, 7.8796], [3.9398, 1.9699, 9.8495], [5.9097, 0.0, 9.8495], [5.9097, 1.9699, 7.8796], [3.9398, 3.9398, 0.0], [3.9398, 5.9097, 1.9699], [5.9097, 3.9398, 1.9699], [5.9097, 5.9097, 0.0], [3.9398, 3.9398, 3.9398], [3.9398, 5.9097, 5.9097], [5.9097, 3.9398, 5.9097], [5.9097, 5.9097, 3.9398], [3.9398, 3.9398, 7.8796], [3.9398, 5.9097, 9.8495], [5.9097, 3.9398, 9.8495], [5.9097, 5.9097, 7.8796], [3.9398, 7.8796, 0.0], [3.9398, 9.8495, 1.9699], [5.9097, 7.8796, 1.9699], [5.9097, 9.8495, 0.0], [3.9398, 7.8796, 3.9398], [3.9398, 9.8495, 5.9097], [5.9097, 7.8796, 5.9097], [5.9097, 9.8495, 3.9398], [3.9398, 7.8796, 7.8796], [3.9398, 9.8495, 9.8495], [5.9097, 7.8796, 9.8495], [5.9097, 9.8495, 7.8796], [7.8796, 0.0, 0.0], [7.8796, 1.9699, 1.9699], [9.8495, 0.0, 1.9699], [9.8495, 1.9699, 0.0], [7.8796, 0.0, 3.9398], [7.8796, 1.9699, 5.9097], [9.8495, 0.0, 5.9097], [9.8495, 1.9699, 3.9398], [7.8796, 0.0, 7.8796], [7.8796, 1.9699, 9.8495], [9.8495, 0.0, 9.8495], [9.8495, 1.9699, 7.8796], [7.8796, 3.9398, 0.0], [7.8796, 5.9097, 1.9699], [9.8495, 3.9398, 1.9699], [9.8495, 5.9097, 0.0], [7.8796, 3.9398, 3.9398], [7.8796, 5.9097, 5.9097], [9.8495, 3.9398, 5.9097], [9.8495, 5.9097, 3.9398], [7.8796, 3.9398, 7.8796], [7.8796, 5.9097, 9.8495], [9.8495, 3.9398, 9.8495], [9.8495, 5.9097, 7.8796], [7.8796, 7.8796, 0.0], [7.8796, 9.8495, 1.9699], [9.8495, 7.8796, 1.9699], [9.8495, 9.8495, 0.0], [7.8796, 7.8796, 3.9398], [7.8796, 9.8495, 5.9097], [9.8495, 7.8796, 5.9097], [9.8495, 9.8495, 3.9398], [7.8796, 7.8796, 7.8796], [7.8796, 9.8495, 9.8495], [9.8495, 7.8796, 9.8495], [9.8495, 9.8495, 7.8796]]}, "relaxed_by_dft_angstrom": {"symbols": ["Pt", "Pt", "Pt", "Pt", "Pt", "Pt", "Pt", "Pt", "Pt", "Pt", "Pt", "Pt", "Pt", "Pt", "Pt", "Pt", "Pt", "Pt", "Pt", "Pt", "Pt", "Pt", "Pt", "Pt", "Pt", "Pt", "Pt", "Pt", "Pt", "Pt", "Pt", "Pt", "Pt", "Pt", "Pt", "Pt", "Pt", "Pt", "Pt", "Pt", "Pt", "Pt", "Pt", "Pt", "Pt", "Pt", "Pt", "Pt", "Pt", "Pt", "Pt", "Pt", "Pt", "Pt", "Pt", "Pt", "Pt", "Pt", "Pt", "Pt", "Pt", "Pt", "Pt", "Pt", "Pt", "Pt", "Pt", "Pt", "Pt", "Pt", "Pt", "Pt", "Pt", "Pt", "Pt", "Pt", "Pt", "Pt", "Pt", "Pt", "Pt", "Pt", "Pt", "Pt", "Pt", "Pt", "Pt", "Pt", "Pt", "Pt", "Pt", "Pt", "Pt", "Pt", "Pt", "Pt", "Pt", "Pt", "Pt", "Pt", "Pt", "Pt", "Pt", "Pt", "Pt", "Pt", "Pt", "Pt"], "cell": [[11.8194, 0.0, 0.0], [0.0, 11.8194, 0.0], [0.0, 0.0, 11.8194]], "positions": [[-0.0, -0.0, -0.0], [-0.0, 1.9699, 1.9699], [1.9699, -0.0, 1.9699], [1.9699, 1.9699, -0.0], [-0.0, -0.0, 3.9398], [-0.0, 1.9699, 5.9097], [1.9699, -0.0, 5.9097], [1.9699, 1.9699, 3.9398], [-0.0, -0.0, 7.8796], [-0.0, 1.9699, 9.8495], [1.9699, -0.0, 9.8495], [1.9699, 1.9699, 7.8796], [-0.0, 3.9398, -0.0], [-0.0, 5.9097, 1.9699], [1.9699, 3.9398, 1.9699], [1.9699, 5.9097, -0.0], [-0.0, 3.9398, 3.9398], [-0.0, 5.9097, 5.9097], [1.9699, 3.9398, 5.9097], [1.9699, 5.9097, 3.9398], [-0.0, 3.9398, 7.8796], [-0.0, 5.9097, 9.8495], [1.9699, 3.9398, 9.8495], [1.9699, 5.9097, 7.8796], [-0.0, 7.8796, -0.0], [-0.0, 9.8495, 1.9699], [1.9699, 7.8796, 1.9699], [1.9699, 9.8495, -0.0], [-0.0, 7.8796, 3.9398], [-0.0, 9.8495, 5.9097], [1.9699, 7.8796, 5.9097], [1.9699, 9.8495, 3.9398], [-0.0, 7.8796, 7.8796], [-0.0, 9.8495, 9.8495], [1.9699, 7.8796, 9.8495], [1.9699, 9.8495, 7.8796], [3.9398, -0.0, -0.0], [3.9398, 1.9699, 1.9699], [5.9097, -0.0, 1.9699], [5.9097, 1.9699, -0.0], [3.9398, -0.0, 3.9398], [3.9398, 1.9699, 5.9097], [5.9097, -0.0, 5.9097], [5.9097, 1.9699, 3.9398], [3.9398, -0.0, 7.8796], [3.9398, 1.9699, 9.8495], [5.9097, -0.0, 9.8495], [5.9097, 1.9699, 7.8796], [3.9398, 3.9398, -0.0], [3.9398, 5.9097, 1.9699], [5.9097, 3.9398, 1.9699], [5.9097, 5.9097, -0.0], [3.9398, 3.9398, 3.9398], [3.9398, 5.9097, 5.9097], [5.9097, 3.9398, 5.9097], [5.9097, 5.9097, 3.9398], [3.9398, 3.9398, 7.8796], [3.9398, 5.9097, 9.8495], [5.9097, 3.9398, 9.8495], [5.9097, 5.9097, 7.8796], [3.9398, 7.8796, -0.0], [3.9398, 9.8495, 1.9699], [5.9097, 7.8796, 1.9699], [5.9097, 9.8495, -0.0], [3.9398, 7.8796, 3.9398], [3.9398, 9.8495, 5.9097], [5.9097, 7.8796, 5.9097], [5.9097, 9.8495, 3.9398], [3.9398, 7.8796, 7.8796], [3.9398, 9.8495, 9.8495], [5.9097, 7.8796, 9.8495], [5.9097, 9.8495, 7.8796], [7.8796, -0.0, -0.0], [7.8796, 1.9699, 1.9699], [9.8495, -0.0, 1.9699], [9.8495, 1.9699, -0.0], [7.8796, -0.0, 3.9398], [7.8796, 1.9699, 5.9097], [9.8495, -0.0, 5.9097], [9.8495, 1.9699, 3.9398], [7.8796, -0.0, 7.8796], [7.8796, 1.9699, 9.8495], [9.8495, -0.0, 9.8495], [9.8495, 1.9699, 7.8796], [7.8796, 3.9398, -0.0], [7.8796, 5.9097, 1.9699], [9.8495, 3.9398, 1.9699], [9.8495, 5.9097, -0.0], [7.8796, 3.9398, 3.9398], [7.8796, 5.9097, 5.9097], [9.8495, 3.9398, 5.9097], [9.8495, 5.9097, 3.9398], [7.8796, 3.9398, 7.8796], [7.8796, 5.9097, 9.8495], [9.8495, 3.9398, 9.8495], [9.8495, 5.9097, 7.8796], [7.8796, 7.8796, -0.0], [7.8796, 9.8495, 1.9699], [9.8495, 7.8796, 1.9699], [9.8495, 9.8495, -0.0], [7.8796, 7.8796, 3.9398], [7.8796, 9.8495, 5.9097], [9.8495, 7.8796, 5.9097], [9.8495, 9.8495, 3.9398], [7.8796, 7.8796, 7.8796], [7.8796, 9.8495, 9.8495], [9.8495, 7.8796, 9.8495], [9.8495, 9.8495, 7.8796]]}}, {"cell": "grain with one Ti", "site": "in place of one Pt, 12 neighbours at 2.74 Å and the next at 3.95", "energy_from_the_grain_eV": 0.0, "k_mesh": [6, 6, 6], "energy_eV": -1343944.504781851, "stress_GPa": [[-0.1267, -0.0, -0.0], [-0.0, -0.1267, -0.0], [-0.0, -0.0, -0.1267]], "total_site_moment_bohr_magnetons": 0.0, "start_made_by": "relaxation in the learned potential PET-OMat", "start_angstrom": {"symbols": ["Ti", "Pt", "Pt", "Pt", "Pt", "Pt", "Pt", "Pt", "Pt", "Pt", "Pt", "Pt", "Pt", "Pt", "Pt", "Pt", "Pt", "Pt", "Pt", "Pt", "Pt", "Pt", "Pt", "Pt", "Pt", "Pt", "Pt", "Pt", "Pt", "Pt", "Pt", "Pt", "Pt", "Pt", "Pt", "Pt", "Pt", "Pt", "Pt", "Pt", "Pt", "Pt", "Pt", "Pt", "Pt", "Pt", "Pt", "Pt", "Pt", "Pt", "Pt", "Pt", "Pt", "Pt", "Pt", "Pt", "Pt", "Pt", "Pt", "Pt", "Pt", "Pt", "Pt", "Pt", "Pt", "Pt", "Pt", "Pt", "Pt", "Pt", "Pt", "Pt", "Pt", "Pt", "Pt", "Pt", "Pt", "Pt", "Pt", "Pt", "Pt", "Pt", "Pt", "Pt", "Pt", "Pt", "Pt", "Pt", "Pt", "Pt", "Pt", "Pt", "Pt", "Pt", "Pt", "Pt", "Pt", "Pt", "Pt", "Pt", "Pt", "Pt", "Pt", "Pt", "Pt", "Pt", "Pt", "Pt"], "cell": [[11.8194, 0.0, 0.0], [0.0, 11.8194, 0.0], [0.0, 0.0, 11.8194]], "positions": [[0.001142, 0.002503, 0.005775], [0.001142, 1.937985, 1.941256], [1.936623, 0.002503, 1.941256], [1.936623, 1.937985, 0.005775], [0.001142, 0.002503, 3.953808], [0.001142, 1.977857, 5.915475], [1.976495, 0.002503, 5.915475], [1.961726, 1.963087, 3.932379], [0.001142, 0.002503, 7.877142], [0.001142, 1.937985, 9.889694], [1.936623, 0.002503, 9.889694], [1.961726, 1.963087, 7.898572], [0.001142, 3.950536, 0.005775], [0.001142, 5.912203, 1.981129], [1.961726, 3.929107, 1.966359], [1.976495, 5.912203, 0.005775], [0.001142, 3.949588, 3.95286], [0.001142, 5.912203, 5.915475], [1.972643, 3.938691, 5.915475], [1.972643, 5.912203, 3.941963], [0.001142, 3.949588, 7.87809], [0.001142, 5.912203, 9.849822], [1.961726, 3.929107, 9.864591], [1.972643, 5.912203, 7.888987], [0.001142, 7.87387, 0.005775], [0.001142, 9.886422, 1.941256], [1.961726, 7.8953, 1.966359], [1.936623, 9.886422, 0.005775], [0.001142, 7.874818, 3.95286], [0.001142, 9.84655, 5.915475], [1.972643, 7.885715, 5.915475], [1.961726, 9.861319, 3.932379], [0.001142, 7.874818, 7.87809], [0.001142, 9.886422, 9.889694], [1.961726, 7.8953, 9.864591], [1.961726, 9.861319, 7.898572], [3.949175, 0.002503, 0.005775], [3.927745, 1.963087, 1.966359], [5.910842, 0.002503, 1.981129], [5.910842, 1.977857, 0.005775], [3.948226, 0.002503, 3.95286], [3.937329, 1.974005, 5.915475], [5.910842, 0.002503, 5.915475], [5.910842, 1.974005, 3.941963], [3.948226, 0.002503, 7.87809], [3.927745, 1.963087, 9.864591], [5.910842, 0.002503, 9.849822], [5.910842, 1.974005, 7.888987], [3.948226, 3.949588, 0.005775], [3.937329, 5.912203, 1.977276], [5.910842, 3.938691, 1.977276], [5.910842, 5.912203, 0.005775], [3.934768, 3.93613, 3.939402], [3.939959, 5.912203, 5.915475], [5.910842, 3.941321, 5.915475], [5.910842, 5.912203, 3.944593], [3.934768, 3.93613, 7.891548], [3.937329, 5.912203, 9.853674], [5.910842, 3.938691, 9.853674], [5.910842, 5.912203, 7.886357], [3.948226, 7.874818, 0.005775], [3.927745, 9.861319, 1.966359], [5.910842, 7.885715, 1.977276], [5.910842, 9.84655, 0.005775], [3.934768, 7.888277, 3.939402], [3.937329, 9.850402, 5.915475], [5.910842, 7.883085, 5.915475], [5.910842, 9.850402, 3.941963], [3.934768, 7.888277, 7.891548], [3.927745, 9.861319, 9.864591], [5.910842, 7.885715, 9.853674], [5.910842, 9.850402, 7.888987], [7.872509, 0.002503, 0.005775], [7.893938, 1.963087, 1.966359], [9.88506, 0.002503, 1.941256], [9.88506, 1.937985, 0.005775], [7.873457, 0.002503, 3.95286], [7.884354, 1.974005, 5.915475], [9.845188, 0.002503, 5.915475], [9.859957, 1.963087, 3.932379], [7.873457, 0.002503, 7.87809], [7.893938, 1.963087, 9.864591], [9.88506, 0.002503, 9.889694], [9.859957, 1.963087, 7.898572], [7.873457, 3.949588, 0.005775], [7.884354, 5.912203, 1.977276], [9.859957, 3.929107, 1.966359], [9.845188, 5.912203, 0.005775], [7.886915, 3.93613, 3.939402], [7.881724, 5.912203, 5.915475], [9.84904, 3.938691, 5.915475], [9.84904, 5.912203, 3.941963], [7.886915, 3.93613, 7.891548], [7.884354, 5.912203, 9.853674], [9.859957, 3.929107, 9.864591], [9.84904, 5.912203, 7.888987], [7.873457, 7.874818, 0.005775], [7.893938, 9.861319, 1.966359], [9.859957, 7.8953, 1.966359], [9.88506, 9.886422, 0.005775], [7.886915, 7.888277, 3.939402], [7.884354, 9.850402, 5.915475], [9.84904, 7.885715, 5.915475], [9.859957, 9.861319, 3.932379], [7.886915, 7.888277, 7.891548], [7.893938, 9.861319, 9.864591], [9.859957, 7.8953, 9.864591], [9.859957, 9.861319, 7.898572]]}, "relaxed_by_dft_angstrom": {"symbols": ["Ti", "Pt", "Pt", "Pt", "Pt", "Pt", "Pt", "Pt", "Pt", "Pt", "Pt", "Pt", "Pt", "Pt", "Pt", "Pt", "Pt", "Pt", "Pt", "Pt", "Pt", "Pt", "Pt", "Pt", "Pt", "Pt", "Pt", "Pt", "Pt", "Pt", "Pt", "Pt", "Pt", "Pt", "Pt", "Pt", "Pt", "Pt", "Pt", "Pt", "Pt", "Pt", "Pt", "Pt", "Pt", "Pt", "Pt", "Pt", "Pt", "Pt", "Pt", "Pt", "Pt", "Pt", "Pt", "Pt", "Pt", "Pt", "Pt", "Pt", "Pt", "Pt", "Pt", "Pt", "Pt", "Pt", "Pt", "Pt", "Pt", "Pt", "Pt", "Pt", "Pt", "Pt", "Pt", "Pt", "Pt", "Pt", "Pt", "Pt", "Pt", "Pt", "Pt", "Pt", "Pt", "Pt", "Pt", "Pt", "Pt", "Pt", "Pt", "Pt", "Pt", "Pt", "Pt", "Pt", "Pt", "Pt", "Pt", "Pt", "Pt", "Pt", "Pt", "Pt", "Pt", "Pt", "Pt", "Pt"], "cell": [[11.8194, 0.0, 0.0], [0.0, 11.8194, 0.0], [0.0, 0.0, 11.8194]], "positions": [[0.001142, 0.002503, 0.005775], [0.001142, 1.939739, 1.943011], [1.938378, 0.002503, 1.943011], [1.938378, 1.939739, 0.005775], [0.001142, 0.002503, 3.960284], [0.001142, 1.979003, 5.915475], [1.977641, 0.002503, 5.915475], [1.961722, 1.963083, 3.933375], [0.001142, 0.002503, 7.870666], [0.001142, 1.939739, 9.887939], [1.938378, 0.002503, 9.887939], [1.961722, 1.963083, 7.897575], [0.001142, 3.957012, 0.005775], [0.001142, 5.912203, 1.982275], [1.961722, 3.930103, 1.966355], [1.977641, 5.912203, 0.005775], [0.001142, 3.949312, 3.952584], [0.001142, 5.912203, 5.915475], [1.973394, 3.939165, 5.915475], [1.973394, 5.912203, 3.942437], [0.001142, 3.949312, 7.878366], [0.001142, 5.912203, 9.848675], [1.961722, 3.930103, 9.864595], [1.973394, 5.912203, 7.888514], [0.001142, 7.867394, 0.005775], [0.001142, 9.884667, 1.943011], [1.961722, 7.894303, 1.966355], [1.938378, 9.884667, 0.005775], [0.001142, 7.875094, 3.952584], [0.001142, 9.845403, 5.915475], [1.973394, 7.885242, 5.915475], [1.961722, 9.861323, 3.933375], [0.001142, 7.875094, 7.878366], [0.001142, 9.884667, 9.887939], [1.961722, 7.894303, 9.864595], [1.961722, 9.861323, 7.897575], [3.955651, 0.002503, 0.005775], [3.928742, 1.963083, 1.966355], [5.910842, 0.002503, 1.982275], [5.910842, 1.979003, 0.005775], [3.94795, 0.002503, 3.952584], [3.937803, 1.974756, 5.915475], [5.910842, 0.002503, 5.915475], [5.910842, 1.974756, 3.942437], [3.94795, 0.002503, 7.878366], [3.928742, 1.963083, 9.864595], [5.910842, 0.002503, 9.848675], [5.910842, 1.974756, 7.888514], [3.94795, 3.949312, 0.005775], [3.937803, 5.912203, 1.978028], [5.910842, 3.939165, 1.978028], [5.910842, 5.912203, 0.005775], [3.934041, 3.935402, 3.938674], [3.940042, 5.912203, 5.915475], [5.910842, 3.941403, 5.915475], [5.910842, 5.912203, 3.944675], [3.934041, 3.935402, 7.892276], [3.937803, 5.912203, 9.852922], [5.910842, 3.939165, 9.852922], [5.910842, 5.912203, 7.886275], [3.94795, 7.875094, 0.005775], [3.928742, 9.861323, 1.966355], [5.910842, 7.885242, 1.978028], [5.910842, 9.845403, 0.005775], [3.934041, 7.889004, 3.938674], [3.937803, 9.84965, 5.915475], [5.910842, 7.883003, 5.915475], [5.910842, 9.84965, 3.942437], [3.934041, 7.889004, 7.892276], [3.928742, 9.861323, 9.864595], [5.910842, 7.885242, 9.852922], [5.910842, 9.84965, 7.888514], [7.866033, 0.002503, 0.005775], [7.892942, 1.963083, 1.966355], [9.883306, 0.002503, 1.943011], [9.883306, 1.939739, 0.005775], [7.873733, 0.002503, 3.952584], [7.88388, 1.974756, 5.915475], [9.844042, 0.002503, 5.915475], [9.859962, 1.963083, 3.933375], [7.873733, 0.002503, 7.878366], [7.892942, 1.963083, 9.864595], [9.883306, 0.002503, 9.887939], [9.859962, 1.963083, 7.897575], [7.873733, 3.949312, 0.005775], [7.88388, 5.912203, 1.978028], [9.859962, 3.930103, 1.966355], [9.844042, 5.912203, 0.005775], [7.887642, 3.935402, 3.938674], [7.881641, 5.912203, 5.915475], [9.848289, 3.939165, 5.915475], [9.848289, 5.912203, 3.942437], [7.887642, 3.935402, 7.892276], [7.88388, 5.912203, 9.852922], [9.859962, 3.930103, 9.864595], [9.848289, 5.912203, 7.888514], [7.873733, 7.875094, 0.005775], [7.892942, 9.861323, 1.966355], [9.859962, 7.894303, 1.966355], [9.883306, 9.884667, 0.005775], [7.887642, 7.889004, 3.938674], [7.88388, 9.84965, 5.915475], [9.848289, 7.885242, 5.915475], [9.859962, 9.861323, 3.933375], [7.887642, 7.889004, 7.892276], [7.892942, 9.861323, 9.864595], [9.859962, 7.894303, 9.864595], [9.859962, 9.861323, 7.897575]]}}, {"cell": "clean Σ5(210) tilt boundary", "k_mesh": [4, 4, 2], "energy_eV": -1103228.8338448205, "stress_GPa": [[5.284, 0.005, -0.0001], [0.005, 3.7323, -0.0756], [-0.0001, -0.0756, -1.5503]], "total_site_moment_bohr_magnetons": 0.0, "start_made_by": "relaxation in the learned potential PET-OMat", "start_angstrom": {"symbols": ["Pt", "Pt", "Pt", "Pt", "Pt", "Pt", "Pt", "Pt", "Pt", "Pt", "Pt", "Pt", "Pt", "Pt", "Pt", "Pt", "Pt", "Pt", "Pt", "Pt", "Pt", "Pt", "Pt", "Pt", "Pt", "Pt", "Pt", "Pt", "Pt", "Pt", "Pt", "Pt", "Pt", "Pt", "Pt", "Pt", "Pt", "Pt", "Pt", "Pt", "Pt", "Pt", "Pt", "Pt", "Pt", "Pt", "Pt", "Pt", "Pt", "Pt", "Pt", "Pt", "Pt", "Pt", "Pt", "Pt", "Pt", "Pt", "Pt", "Pt", "Pt", "Pt", "Pt", "Pt", "Pt", "Pt", "Pt", "Pt", "Pt", "Pt", "Pt", "Pt", "Pt", "Pt", "Pt", "Pt", "Pt", "Pt", "Pt", "Pt", "Pt", "Pt", "Pt", "Pt", "Pt", "Pt", "Pt", "Pt"], "cell": [[7.8796, 0.0, 0.0], [0.0, 8.809661, 0.0], [1.9699, 1.321449, 20.163874]], "positions": [[4.420425, 8.940608, 15.567156], [6.389138, 1.971275, 16.802819], [4.419363, 3.713237, 17.410833], [4.419332, 9.838997, 18.395701], [6.389177, 2.865525, 19.31274], [0.479443, 7.724606, 0.01131], [2.449308, 0.690646, 0.873755], [4.419154, 2.526835, 1.790793], [4.419123, 8.652595, 2.775661], [2.449347, 1.584896, 3.383676], [2.44816, 7.830054, 4.619339], [2.450258, 1.742711, 14.331318], [4.420389, 3.486267, 13.748027], [2.449947, 5.22453, 12.743186], [2.449637, 2.652631, 11.829232], [4.419395, 4.417099, 10.988842], [8.359043, 1.778086, 10.093247], [2.449191, 3.543902, 9.197652], [4.418948, 5.308371, 8.357262], [4.418639, 2.736472, 7.443308], [2.448196, 4.474734, 6.438467], [2.448428, 1.81346, 5.855177], [6.390325, 4.535777, 15.567156], [8.359038, 6.376106, 16.802819], [6.389263, 8.118067, 17.410833], [6.389232, 5.434167, 18.395701], [8.359077, 7.270356, 19.31274], [2.449343, 3.319776, 0.01131], [4.419208, 5.095476, 0.873755], [6.389054, 6.931665, 1.790793], [6.389023, 4.247765, 2.775661], [4.419247, 5.989726, 3.383676], [4.41806, 3.425224, 4.619339], [4.420158, 6.147541, 14.331318], [6.390289, 7.891098, 13.748027], [4.419847, 9.62936, 12.743186], [4.419537, 7.057461, 11.829232], [6.389295, 8.82193, 10.988842], [2.449343, 6.182916, 10.093247], [4.419091, 7.948732, 9.197652], [6.388848, 0.90354, 8.357262], [6.388539, 7.141302, 7.443308], [4.418096, 8.879565, 6.438467], [4.418328, 6.21829, 5.855177], [8.360225, 8.940608, 15.567156], [2.449338, 1.971275, 16.802819], [8.359163, 3.713237, 17.410833], [8.359132, 9.838997, 18.395701], [2.449377, 2.865525, 19.31274], [4.419243, 7.724606, 0.01131], [6.389108, 0.690646, 0.873755], [0.479354, 2.526835, 1.790793], [0.479323, 8.652595, 2.775661], [6.389147, 1.584896, 3.383676], [6.38796, 7.830054, 4.619339], [6.390058, 1.742711, 14.331318], [8.360189, 3.486267, 13.748027], [6.389747, 5.22453, 12.743186], [6.389437, 2.652631, 11.829232], [8.359195, 4.417099, 10.988842], [4.419243, 1.778086, 10.093247], [6.388991, 3.543902, 9.197652], [8.358748, 5.308371, 8.357262], [8.358439, 2.736472, 7.443308], [6.387996, 4.474734, 6.438467], [6.388228, 1.81346, 5.855177], [2.450525, 4.535777, 15.567156], [4.419238, 6.376106, 16.802819], [2.449463, 8.118067, 17.410833], [2.449432, 5.434167, 18.395701], [4.419277, 7.270356, 19.31274], [6.389143, 3.319776, 0.01131], [0.479408, 5.095476, 0.873755], [2.449254, 6.931665, 1.790793], [2.449223, 4.247765, 2.775661], [0.479447, 5.989726, 3.383676], [0.47826, 3.425224, 4.619339], [8.359958, 6.147541, 14.331318], [2.450489, 7.891098, 13.748027], [8.359647, 9.62936, 12.743186], [8.359337, 7.057461, 11.829232], [2.449495, 8.82193, 10.988842], [6.389143, 6.182916, 10.093247], [8.358891, 7.948732, 9.197652], [2.449048, 0.90354, 8.357262], [2.448739, 7.141302, 7.443308], [8.357896, 8.879565, 6.438467], [8.358128, 6.21829, 5.855177]]}, "relaxed_by_dft_angstrom": {"symbols": ["Pt", "Pt", "Pt", "Pt", "Pt", "Pt", "Pt", "Pt", "Pt", "Pt", "Pt", "Pt", "Pt", "Pt", "Pt", "Pt", "Pt", "Pt", "Pt", "Pt", "Pt", "Pt", "Pt", "Pt", "Pt", "Pt", "Pt", "Pt", "Pt", "Pt", "Pt", "Pt", "Pt", "Pt", "Pt", "Pt", "Pt", "Pt", "Pt", "Pt", "Pt", "Pt", "Pt", "Pt", "Pt", "Pt", "Pt", "Pt", "Pt", "Pt", "Pt", "Pt", "Pt", "Pt", "Pt", "Pt", "Pt", "Pt", "Pt", "Pt", "Pt", "Pt", "Pt", "Pt", "Pt", "Pt", "Pt", "Pt", "Pt", "Pt", "Pt", "Pt", "Pt", "Pt", "Pt", "Pt", "Pt", "Pt", "Pt", "Pt", "Pt", "Pt", "Pt", "Pt", "Pt", "Pt", "Pt", "Pt"], "cell": [[7.8796, 0.0, 0.0], [0.0, 8.809661, 0.0], [1.9699, 1.321449, 20.163874]], "positions": [[4.418885, 8.900562, 15.565268], [6.38922, 1.964491, 16.80086], [4.419169, 3.714616, 17.413106], [4.419176, 9.846449, 18.402788], [6.389084, 2.867283, 19.309547], [0.479443, 7.724607, 0.01131], [2.449401, 0.688888, 0.876948], [4.41931, 2.519383, 1.783707], [4.419316, 8.651215, 2.773388], [2.449265, 1.59168, 3.385634], [2.449701, 7.8701, 4.621226], [2.449333, 1.714236, 14.336395], [4.419274, 3.464528, 13.737968], [2.449259, 5.21137, 12.732208], [2.449268, 2.638514, 11.83629], [4.41917, 4.408812, 10.97956], [8.359043, 1.778085, 10.093247], [2.449416, 3.552189, 9.206934], [4.419317, 5.322488, 8.350204], [4.419327, 2.749631, 7.454286], [2.449311, 4.496473, 6.448527], [2.449353, 1.841935, 5.8501], [6.388785, 4.495732, 15.565268], [8.35912, 6.369321, 16.80086], [6.389069, 8.119447, 17.413106], [6.389076, 5.441619, 18.402788], [8.358984, 7.272113, 19.309547], [2.449343, 3.319776, 0.01131], [4.419301, 5.093718, 0.876948], [6.38921, 6.924213, 1.783707], [6.389216, 4.246385, 2.773388], [4.419165, 5.99651, 3.385634], [4.419601, 3.465269, 4.621226], [4.419233, 6.119067, 14.336395], [6.389174, 7.869359, 13.737968], [4.419159, 9.616201, 12.732208], [4.419168, 7.043344, 11.83629], [6.38907, 8.813643, 10.97956], [2.449343, 6.182916, 10.093247], [4.419316, 7.95702, 9.206934], [6.389217, 0.917657, 8.350204], [6.389227, 7.154462, 7.454286], [4.419211, 8.901304, 6.448527], [4.419253, 6.246765, 5.8501], [8.358685, 8.900562, 15.565268], [2.44942, 1.964491, 16.80086], [8.358969, 3.714616, 17.413106], [8.358976, 9.846449, 18.402788], [2.449284, 2.867283, 19.309547], [4.419243, 7.724607, 0.01131], [6.389201, 0.688888, 0.876948], [0.47951, 2.519383, 1.783707], [0.479516, 8.651215, 2.773388], [6.389065, 1.59168, 3.385634], [6.389501, 7.8701, 4.621226], [6.389133, 1.714236, 14.336395], [8.359074, 3.464528, 13.737968], [6.389059, 5.21137, 12.732208], [6.389068, 2.638514, 11.83629], [8.35897, 4.408812, 10.97956], [4.419243, 1.778085, 10.093247], [6.389216, 3.552189, 9.206934], [8.359117, 5.322488, 8.350204], [8.359127, 2.749631, 7.454286], [6.389111, 4.496473, 6.448527], [6.389153, 1.841935, 5.8501], [2.448985, 4.495732, 15.565268], [4.41932, 6.369321, 16.80086], [2.449269, 8.119447, 17.413106], [2.449276, 5.441619, 18.402788], [4.419184, 7.272113, 19.309547], [6.389143, 3.319776, 0.01131], [0.479501, 5.093718, 0.876948], [2.44941, 6.924213, 1.783707], [2.449416, 4.246385, 2.773388], [0.479365, 5.99651, 3.385634], [0.479801, 3.465269, 4.621226], [8.359033, 6.119067, 14.336395], [2.449374, 7.869359, 13.737968], [8.358959, 9.616201, 12.732208], [8.358968, 7.043344, 11.83629], [2.44927, 8.813643, 10.97956], [6.389143, 6.182916, 10.093247], [8.359116, 7.95702, 9.206934], [2.449417, 0.917657, 8.350204], [2.449427, 7.154462, 7.454286], [8.359011, 8.901304, 6.448527], [8.359053, 6.246765, 5.8501]]}}, {"cell": "Σ5(210) tilt boundary with one Ti", "site": "in place of one Pt, 0.1 Å from site 8, 12 neighbours at 2.64–2.82 Å and the next at 3.94", "energy_from_the_grain_eV": -0.054, "k_mesh": [4, 4, 2], "energy_eV": -1093200.5835990028, "stress_GPa": [[5.1728, -0.0032, 0.0002], [-0.0032, 3.5846, -0.1262], [0.0002, -0.1262, -1.119]], "total_site_moment_bohr_magnetons": 0.0, "start_made_by": "relaxation in the learned potential PET-OMat", "start_angstrom": {"symbols": ["Pt", "Pt", "Pt", "Pt", "Pt", "Pt", "Pt", "Pt", "Pt", "Pt", "Pt", "Pt", "Pt", "Pt", "Ti", "Pt", "Pt", "Pt", "Pt", "Pt", "Pt", "Pt", "Pt", "Pt", "Pt", "Pt", "Pt", "Pt", "Pt", "Pt", "Pt", "Pt", "Pt", "Pt", "Pt", "Pt", "Pt", "Pt", "Pt", "Pt", "Pt", "Pt", "Pt", "Pt", "Pt", "Pt", "Pt", "Pt", "Pt", "Pt", "Pt", "Pt", "Pt", "Pt", "Pt", "Pt", "Pt", "Pt", "Pt", "Pt", "Pt", "Pt", "Pt", "Pt", "Pt", "Pt", "Pt", "Pt", "Pt", "Pt", "Pt", "Pt", "Pt", "Pt", "Pt", "Pt", "Pt", "Pt", "Pt", "Pt", "Pt", "Pt", "Pt", "Pt", "Pt", "Pt", "Pt", "Pt"], "cell": [[7.8796, 0.0, 0.0], [0.0, 8.809661, 0.0], [1.9699, 1.321449, 20.163874]], "positions": [[4.432773, 8.888047, 15.53088], [6.39184, 2.080843, 16.778347], [4.430964, 3.830755, 17.424143], [4.421507, 9.946032, 18.382072], [6.394483, 2.960402, 19.30207], [0.483115, 7.816392, -0.000741], [2.460403, 0.771675, 0.870015], [4.422685, 2.608661, 1.785923], [4.426866, 8.742993, 2.770729], [2.45343, 1.671791, 3.377718], [2.449751, 7.869676, 4.622191], [2.445406, 1.571655, 14.356644], [4.372804, 3.356844, 13.71937], [2.446552, 5.076245, 12.722331], [2.446424, 2.569694, 11.847692], [4.387157, 4.306037, 11.012542], [8.390193, 1.719944, 10.139482], [2.446407, 3.4552, 9.27145], [4.415954, 5.250162, 8.384666], [4.413369, 2.666387, 7.482699], [2.445965, 4.422404, 6.481596], [2.446359, 1.789378, 5.845176], [6.387828, 4.605444, 15.621882], [8.37522, 6.475181, 16.790499], [6.39175, 8.230916, 17.407226], [6.392661, 5.554323, 18.412034], [8.36752, 7.368182, 19.304587], [2.454275, 3.412355, 0.02264], [4.42319, 5.183269, 0.883213], [6.393423, 7.008681, 1.779731], [6.390824, 4.342958, 2.791951], [4.418436, 6.096775, 3.390215], [4.424022, 3.483011, 4.638448], [4.404131, 6.017468, 14.335411], [6.387093, 7.765611, 13.736545], [4.38537, 9.578436, 12.715473], [4.403654, 6.975417, 11.842953], [6.385839, 8.756844, 10.981799], [2.446031, 6.10111, 10.102152], [4.399208, 7.909252, 9.213981], [6.385202, 0.842573, 8.343196], [6.386302, 7.08917, 7.46698], [4.405507, 8.819327, 6.431805], [4.424013, 6.151306, 5.865417], [8.339971, 8.886539, 15.530432], [2.455907, 2.115197, 16.802949], [8.353534, 3.829058, 17.42322], [8.36391, 9.946265, 18.380147], [2.452622, 2.963041, 19.32323], [4.42361, 7.81196, -0.00102], [6.387162, 0.771033, 0.871603], [0.48354, 2.606575, 1.786508], [0.478968, 8.742739, 2.769588], [6.393645, 1.684203, 3.381011], [6.388174, 7.871637, 4.631064], [6.386285, 1.628459, 14.333597], [8.399254, 3.357664, 13.720876], [6.386636, 5.129231, 12.734701], [6.386085, 2.567603, 11.856567], [8.385913, 4.305327, 11.013324], [4.381293, 1.720188, 10.140372], [6.386241, 3.474697, 9.253432], [8.357059, 5.249647, 8.384073], [8.359055, 2.665607, 7.482672], [6.387085, 4.408951, 6.512573], [6.386598, 1.766015, 5.85392], [2.446738, 4.52616, 15.571867], [4.410918, 6.476117, 16.790229], [2.451696, 8.245939, 17.391155], [2.452688, 5.541197, 18.410937], [4.418508, 7.3677, 19.304499], [6.392329, 3.412984, 0.022751], [0.48345, 5.182657, 0.885617], [2.451692, 7.010535, 1.776342], [2.453445, 4.336075, 2.79362], [0.487071, 6.094918, 3.391304], [0.473675, 3.481439, 4.635073], [8.369181, 6.018137, 14.335689], [2.446659, 7.779455, 13.744031], [8.387076, 9.579291, 12.714814], [8.369054, 6.975554, 11.842845], [2.446143, 8.781022, 10.996697], [6.386731, 6.143483, 10.1025], [8.372078, 7.909455, 9.213794], [2.446115, 0.84882, 8.341295], [2.446612, 7.076247, 7.45524], [8.367904, 8.819488, 6.431656], [8.34848, 6.152315, 5.865299]]}, "relaxed_by_dft_angstrom": {"symbols": ["Pt", "Pt", "Pt", "Pt", "Pt", "Pt", "Pt", "Pt", "Pt", "Pt", "Pt", "Pt", "Pt", "Pt", "Ti", "Pt", "Pt", "Pt", "Pt", "Pt", "Pt", "Pt", "Pt", "Pt", "Pt", "Pt", "Pt", "Pt", "Pt", "Pt", "Pt", "Pt", "Pt", "Pt", "Pt", "Pt", "Pt", "Pt", "Pt", "Pt", "Pt", "Pt", "Pt", "Pt", "Pt", "Pt", "Pt", "Pt", "Pt", "Pt", "Pt", "Pt", "Pt", "Pt", "Pt", "Pt", "Pt", "Pt", "Pt", "Pt", "Pt", "Pt", "Pt", "Pt", "Pt", "Pt", "Pt", "Pt", "Pt", "Pt", "Pt", "Pt", "Pt", "Pt", "Pt", "Pt", "Pt", "Pt", "Pt", "Pt", "Pt", "Pt", "Pt", "Pt", "Pt", "Pt", "Pt", "Pt"], "cell": [[7.8796, 0.0, 0.0], [0.0, 8.809661, 0.0], [1.9699, 1.321449, 20.163874]], "positions": [[4.421571, 8.872792, 15.517595], [6.392906, 2.089002, 16.776897], [4.421864, 3.817117, 17.421439], [4.422764, 9.935001, 18.374792], [6.392902, 2.954183, 19.304037], [0.482075, 7.81409, -0.004881], [2.457426, 0.775244, 0.868112], [4.423368, 2.613432, 1.78317], [4.424761, 8.752172, 2.760419], [2.453564, 1.689048, 3.375031], [2.450688, 7.880183, 4.610991], [2.447235, 1.598942, 14.349402], [4.400881, 3.366962, 13.733696], [2.447055, 5.06743, 12.735445], [2.447331, 2.577302, 11.866558], [4.387283, 4.307345, 11.024866], [8.386133, 1.720044, 10.135519], [2.446484, 3.450478, 9.277557], [4.413875, 5.249524, 8.397308], [4.412112, 2.661829, 7.481757], [2.446195, 4.404256, 6.488469], [2.447348, 1.769591, 5.843389], [6.389121, 4.627959, 15.624818], [8.360654, 6.46547, 16.80142], [6.39124, 8.232485, 17.397018], [6.391319, 5.543692, 18.417487], [8.363967, 7.363683, 19.309051], [2.452589, 3.412617, 0.018529], [4.423091, 5.18636, 0.890936], [6.392838, 7.013181, 1.777092], [6.390437, 4.350398, 2.791142], [4.417905, 6.112883, 3.397897], [4.427386, 3.499651, 4.637292], [4.387133, 6.029718, 14.3404], [6.38707, 7.76056, 13.714175], [4.382729, 9.590193, 12.716327], [4.401431, 6.983679, 11.835437], [6.386508, 8.764372, 10.977974], [2.446485, 6.105018, 10.111676], [4.397984, 7.911704, 9.203307], [6.387025, 0.843796, 8.340561], [6.386871, 7.080159, 7.467818], [4.412476, 8.805518, 6.419077], [4.41974, 6.135326, 5.876676], [8.35457, 8.871921, 15.517017], [2.452173, 2.087559, 16.802751], [8.360757, 3.817605, 17.422352], [8.361408, 9.935535, 18.376307], [2.451425, 2.955405, 19.323597], [4.422578, 7.810601, -0.00746], [6.387381, 0.774525, 0.872659], [0.481346, 2.610076, 1.784223], [0.479358, 8.751935, 2.762698], [6.391342, 1.691146, 3.385035], [6.388785, 7.870813, 4.622448], [6.386368, 1.604058, 14.336894], [8.372455, 3.36674, 13.733957], [6.386738, 5.143846, 12.746861], [6.386686, 2.578492, 11.860939], [8.385406, 4.307423, 11.025224], [4.387311, 1.72011, 10.134802], [6.386804, 3.479149, 9.256061], [8.359139, 5.249567, 8.396784], [8.361872, 2.661522, 7.481659], [6.38821, 4.401327, 6.518848], [6.386489, 1.764525, 5.85833], [2.448684, 4.510896, 15.570248], [4.423024, 6.466181, 16.801124], [2.45066, 8.223102, 17.391648], [2.452498, 5.533798, 18.409316], [4.419762, 7.362654, 19.309072], [6.391913, 3.412981, 0.018753], [0.481723, 5.186826, 0.891174], [2.451353, 7.013974, 1.772576], [2.452666, 4.346214, 2.791101], [0.486137, 6.10949, 3.398045], [0.472016, 3.493539, 4.632891], [8.387183, 6.029634, 14.340305], [2.447394, 7.792923, 13.726631], [8.390814, 9.590024, 12.716917], [8.371889, 6.983643, 11.835516], [2.44668, 8.787404, 10.98678], [6.386922, 6.143566, 10.112079], [8.375347, 7.912022, 9.20298], [2.446861, 0.845893, 8.331723], [2.446865, 7.073593, 7.454398], [8.362174, 8.806201, 6.418526], [8.35371, 6.13662, 5.875764]]}}, {"cell": "Σ5(210) tilt boundary with one Ti", "site": "in place of one Pt, 0.1 Å from site 6, 12 neighbours at 2.63–2.84 Å and the next at 3.86", "energy_from_the_grain_eV": -0.014, "k_mesh": [4, 4, 2], "energy_eV": -1093200.5448380227, "stress_GPa": [[5.2123, 0.0024, -0.005], [0.0024, 3.6348, -0.0858], [-0.005, -0.0858, -1.2856]], "total_site_moment_bohr_magnetons": 0.0, "start_made_by": "relaxation in the learned potential PET-OMat", "start_angstrom": {"symbols": ["Pt", "Pt", "Pt", "Pt", "Pt", "Pt", "Pt", "Pt", "Pt", "Pt", "Pt", "Pt", "Pt", "Pt", "Pt", "Pt", "Pt", "Pt", "Pt", "Ti", "Pt", "Pt", "Pt", "Pt", "Pt", "Pt", "Pt", "Pt", "Pt", "Pt", "Pt", "Pt", "Pt", "Pt", "Pt", "Pt", "Pt", "Pt", "Pt", "Pt", "Pt", "Pt", "Pt", "Pt", "Pt", "Pt", "Pt", "Pt", "Pt", "Pt", "Pt", "Pt", "Pt", "Pt", "Pt", "Pt", "Pt", "Pt", "Pt", "Pt", "Pt", "Pt", "Pt", "Pt", "Pt", "Pt", "Pt", "Pt", "Pt", "Pt", "Pt", "Pt", "Pt", "Pt", "Pt", "Pt", "Pt", "Pt", "Pt", "Pt", "Pt", "Pt", "Pt", "Pt", "Pt", "Pt", "Pt", "Pt"], "cell": [[7.8796, 0.0, 0.0], [0.0, 8.809661, 0.0], [1.9699, 1.321449, 20.163874]], "positions": [[4.418877, 8.915195, 15.583238], [6.391483, 1.977822, 16.795846], [4.421403, 3.732318, 17.418565], [4.421179, 9.859413, 18.407094], [6.392994, 2.877273, 19.305199], [0.482178, 7.737587, 0.025534], [2.452313, 0.697599, 0.877311], [4.421573, 2.534219, 1.772871], [4.421035, 8.657872, 2.785311], [2.463101, 1.617783, 3.3734], [2.464134, 7.939667, 4.667033], [2.440522, 1.70935, 14.331319], [4.41641, 3.451312, 13.747245], [2.45417, 5.206751, 12.748739], [2.45306, 2.634264, 11.820531], [4.416551, 4.39951, 10.987104], [8.357252, 1.773907, 10.062853], [2.465777, 3.527556, 9.173328], [4.416529, 5.22375, 8.319845], [4.416674, 2.68557, 7.418693], [2.488276, 4.457145, 6.472146], [2.454084, 1.838966, 5.84919], [6.388533, 4.503046, 15.575387], [8.363725, 6.38468, 16.804258], [6.395251, 8.135434, 17.422191], [6.39205, 5.456682, 18.408647], [8.365023, 7.286279, 19.316651], [2.449519, 3.333617, 0.019757], [4.423388, 5.106706, 0.880568], [6.3921, 6.93772, 1.800102], [6.389551, 4.257106, 2.795235], [4.422073, 6.000149, 3.382506], [4.418684, 3.431286, 4.667405], [4.416684, 6.112506, 14.34507], [6.384517, 7.870329, 13.7388], [4.416387, 9.608805, 12.734777], [4.41692, 7.039105, 11.84796], [6.377487, 8.809978, 10.961692], [2.464747, 6.142214, 10.09733], [4.417242, 7.941457, 9.23168], [6.341239, 0.927679, 8.338071], [6.360766, 7.12284, 7.484158], [4.417065, 8.910311, 6.483652], [4.416416, 6.221571, 5.836466], [8.356877, 8.903229, 15.559135], [2.45444, 1.98049, 16.797801], [8.361983, 3.728151, 17.417914], [8.362909, 9.85989, 18.404058], [2.452075, 2.879077, 19.311752], [4.423031, 7.735029, 0.020504], [6.392843, 0.698039, 0.87837], [0.481879, 2.535507, 1.797731], [0.481572, 8.669931, 2.795354], [6.380068, 1.617224, 3.374383], [6.373018, 7.939597, 4.666921], [6.392003, 1.709056, 14.329479], [8.356736, 3.462753, 13.735335], [6.37924, 5.206319, 12.748172], [6.380731, 2.634351, 11.819367], [8.356582, 4.410012, 11.009107], [4.416998, 1.808125, 10.045491], [6.368318, 3.527663, 9.172239], [8.357491, 5.291551, 8.351254], [8.357299, 2.726012, 7.444638], [6.346648, 4.458059, 6.471556], [6.379109, 1.839747, 5.850012], [2.447246, 4.506013, 15.576897], [4.421936, 6.391118, 16.807304], [2.448399, 8.137087, 17.42025], [2.451979, 5.458318, 18.414161], [4.419931, 7.286315, 19.318931], [6.395076, 3.333282, 0.019787], [0.481974, 5.109039, 0.895049], [2.451678, 6.937465, 1.800391], [2.452726, 4.257909, 2.79432], [0.481987, 6.028231, 3.400592], [0.479719, 3.573731, 4.684736], [8.355687, 6.118926, 14.337866], [2.449154, 7.870343, 13.739868], [8.356938, 9.61784, 12.704767], [8.357027, 7.03749, 11.835396], [2.456329, 8.810176, 10.96149], [6.369523, 6.141835, 10.096675], [8.356717, 7.918264, 9.22774], [2.493615, 0.927374, 8.338207], [2.473722, 7.123082, 7.485056], [8.356786, 8.893528, 6.54753], [8.357755, 6.308002, 5.864912]]}, "relaxed_by_dft_angstrom": {"symbols": ["Pt", "Pt", "Pt", "Pt", "Pt", "Pt", "Pt", "Pt", "Pt", "Pt", "Pt", "Pt", "Pt", "Pt", "Pt", "Pt", "Pt", "Pt", "Pt", "Ti", "Pt", "Pt", "Pt", "Pt", "Pt", "Pt", "Pt", "Pt", "Pt", "Pt", "Pt", "Pt", "Pt", "Pt", "Pt", "Pt", "Pt", "Pt", "Pt", "Pt", "Pt", "Pt", "Pt", "Pt", "Pt", "Pt", "Pt", "Pt", "Pt", "Pt", "Pt", "Pt", "Pt", "Pt", "Pt", "Pt", "Pt", "Pt", "Pt", "Pt", "Pt", "Pt", "Pt", "Pt", "Pt", "Pt", "Pt", "Pt", "Pt", "Pt", "Pt", "Pt", "Pt", "Pt", "Pt", "Pt", "Pt", "Pt", "Pt", "Pt", "Pt", "Pt", "Pt", "Pt", "Pt", "Pt", "Pt", "Pt"], "cell": [[7.8796, 0.0, 0.0], [0.0, 8.809661, 0.0], [1.9699, 1.321449, 20.163874]], "positions": [[4.419373, 8.904687, 15.576279], [6.391424, 1.973102, 16.797081], [4.421697, 3.727615, 17.423124], [4.420202, 9.857859, 18.402155], [6.3926, 2.878644, 19.305504], [0.48105, 7.740813, 0.020658], [2.452981, 0.702451, 0.876874], [4.421286, 2.542893, 1.772875], [4.421168, 8.654591, 2.77752], [2.463151, 1.619546, 3.373767], [2.462794, 7.926916, 4.648383], [2.443521, 1.706273, 14.330544], [4.415643, 3.4509, 13.758958], [2.455741, 5.207535, 12.758373], [2.461187, 2.638985, 11.817048], [4.417139, 4.409215, 11.001112], [8.357155, 1.780133, 10.063552], [2.473843, 3.527263, 9.171271], [4.417597, 5.221983, 8.322865], [4.417546, 2.68467, 7.387198], [2.480338, 4.455673, 6.481506], [2.455527, 1.83379, 5.852276], [6.388668, 4.496996, 15.574409], [8.364789, 6.380355, 16.806187], [6.394627, 8.131873, 17.417544], [6.392573, 5.458008, 18.409142], [8.366085, 7.288387, 19.315273], [2.447292, 3.338017, 0.018052], [4.422433, 5.11003, 0.879352], [6.387995, 6.938987, 1.797091], [6.400321, 4.259143, 2.797412], [4.421088, 5.988988, 3.386185], [4.418784, 3.431711, 4.652103], [4.418634, 6.119846, 14.348865], [6.389274, 7.871141, 13.739257], [4.417305, 9.607545, 12.732987], [4.417326, 7.041166, 11.851432], [6.378299, 8.8122, 10.963405], [2.463507, 6.141365, 10.102592], [4.417351, 7.9301, 9.231482], [6.336537, 0.922855, 8.340026], [6.357733, 7.121106, 7.483688], [4.417378, 8.901738, 6.468256], [4.417503, 6.217285, 5.842916], [8.35816, 8.893843, 15.548509], [2.452583, 1.981012, 16.796651], [8.360339, 3.725545, 17.419577], [8.362771, 9.858326, 18.399969], [2.450492, 2.876839, 19.311136], [4.422419, 7.736944, 0.012782], [6.38997, 0.702418, 0.878648], [0.481905, 2.539411, 1.797826], [0.480823, 8.680537, 2.785428], [6.379399, 1.620272, 3.374421], [6.375092, 7.926742, 4.648779], [6.390805, 1.708967, 14.329215], [8.359219, 3.457882, 13.735458], [6.378938, 5.206916, 12.757921], [6.373119, 2.639278, 11.816394], [8.356959, 4.411871, 11.013732], [4.417143, 1.80437, 10.047015], [6.36064, 3.527061, 9.171129], [8.356967, 5.286195, 8.354829], [8.357166, 2.717087, 7.447614], [6.355077, 4.455377, 6.481043], [6.379186, 1.833045, 5.852489], [2.449328, 4.508098, 15.578668], [4.419311, 6.38251, 16.811981], [2.447556, 8.136801, 17.414809], [2.450987, 5.45782, 18.41701], [4.417071, 7.289432, 19.318805], [6.396151, 3.337353, 0.018431], [0.48109, 5.116229, 0.898253], [2.45487, 6.939507, 1.797292], [2.441896, 4.25858, 2.797289], [0.481974, 6.04668, 3.402965], [0.479, 3.605802, 4.709062], [8.355591, 6.113886, 14.338496], [2.445872, 7.869482, 13.738729], [8.356959, 9.6281, 12.702807], [8.356971, 7.042541, 11.840285], [2.455848, 8.812111, 10.963353], [6.371088, 6.141469, 10.102573], [8.35719, 7.916867, 9.230023], [2.498081, 0.922844, 8.340045], [2.477431, 7.121136, 7.48376], [8.357549, 8.893419, 6.551563], [8.357247, 6.314527, 5.873914]]}}, {"cell": "Σ5(210) tilt boundary with one Ti", "site": "in place of one Pt, 0.2 Å from site 9, with like sites only 2.76 Å apart, 12 neighbours at 2.62–2.80 Å and the next at 3.94", "energy_from_the_grain_eV": 0.058, "k_mesh": [4, 4, 2], "energy_eV": -1093200.4698408342, "stress_GPa": [[5.0454, 0.0052, -0.0048], [0.0052, 3.4064, 0.7407], [-0.0048, 0.7407, -1.0218]], "total_site_moment_bohr_magnetons": 0.0, "start_made_by": "relaxation in the learned potential PET-OMat", "start_angstrom": {"symbols": ["Pt", "Pt", "Pt", "Pt", "Pt", "Pt", "Pt", "Pt", "Pt", "Pt", "Pt", "Pt", "Pt", "Pt", "Pt", "Pt", "Pt", "Pt", "Pt", "Pt", "Pt", "Pt", "Pt", "Pt", "Pt", "Pt", "Pt", "Pt", "Pt", "Pt", "Pt", "Pt", "Pt", "Pt", "Pt", "Pt", "Pt", "Pt", "Pt", "Pt", "Pt", "Pt", "Pt", "Pt", "Pt", "Pt", "Pt", "Pt", "Pt", "Pt", "Ti", "Pt", "Pt", "Pt", "Pt", "Pt", "Pt", "Pt", "Pt", "Pt", "Pt", "Pt", "Pt", "Pt", "Pt", "Pt", "Pt", "Pt", "Pt", "Pt", "Pt", "Pt", "Pt", "Pt", "Pt", "Pt", "Pt", "Pt", "Pt", "Pt", "Pt", "Pt", "Pt", "Pt", "Pt", "Pt", "Pt", "Pt"], "cell": [[7.8796, 0.0, 0.0], [0.0, 8.809661, 0.0], [1.9699, 1.321449, 20.163874]], "positions": [[4.417854, 8.997361, 15.635383], [6.364634, 2.113497, 16.808219], [4.419018, 3.905213, 17.389705], [4.418868, 10.001997, 18.444784], [6.428814, 3.011065, 19.342916], [0.452526, 7.916652, 0.040451], [2.44973, 0.856759, 0.882483], [4.448014, 2.667347, 1.750754], [4.457394, 8.889491, 2.745679], [2.448923, 1.81586, 3.366624], [2.449023, 7.795368, 4.655889], [2.436192, 1.628916, 14.357501], [4.417151, 3.366674, 13.756855], [2.45017, 5.118617, 12.736508], [2.4491, 2.531387, 11.848389], [4.419803, 4.281697, 10.989945], [8.365455, 1.638833, 10.105535], [2.45067, 3.401449, 9.209041], [4.425836, 5.163024, 8.357192], [4.422429, 2.572264, 7.439093], [2.450936, 4.28611, 6.462305], [2.451215, 1.62569, 5.833418], [6.40219, 4.538243, 15.561754], [8.360056, 6.499552, 16.796203], [6.406063, 8.281393, 17.454724], [6.397817, 5.580687, 18.405004], [8.358649, 7.449595, 19.307073], [2.449442, 3.471974, 0.010886], [4.436194, 5.258978, 0.883517], [6.388858, 7.16387, 1.763166], [6.387533, 4.470578, 2.795232], [4.428852, 6.243704, 3.378192], [4.413665, 3.464899, 4.594969], [4.419105, 6.024979, 14.351839], [6.374687, 7.782784, 13.760122], [4.417603, 9.520091, 12.757374], [4.418295, 6.938389, 11.84786], [6.386428, 8.689669, 10.993464], [2.452244, 6.042222, 10.098798], [4.418046, 7.806812, 9.212797], [6.3894, 0.75832, 8.375831], [6.390334, 6.98628, 7.447241], [4.406349, 8.682733, 6.45775], [4.436989, 6.014076, 5.84433], [8.355172, 8.89273, 15.557078], [2.474132, 2.116076, 16.808274], [8.358105, 3.856046, 17.418895], [8.35896, 10.050277, 18.44978], [2.409737, 3.010484, 19.343304], [4.446586, 7.917093, 0.040881], [6.388185, 0.84168, 0.873485], [0.451011, 2.668337, 1.750603], [0.441706, 8.889233, 2.743631], [6.38947, 1.868677, 3.37855], [6.38945, 7.883347, 4.60836], [6.399645, 1.630923, 14.35613], [8.359498, 3.381455, 13.751432], [6.387007, 5.116396, 12.73691], [6.389235, 2.529326, 11.846605], [8.358445, 4.282976, 10.986848], [4.413038, 1.639026, 10.10714], [6.388937, 3.39616, 9.21092], [8.354215, 5.163133, 8.357515], [8.358133, 2.572726, 7.439689], [6.390566, 4.266936, 6.449755], [6.39097, 1.578778, 5.85916], [2.430999, 4.542411, 15.563846], [4.418564, 6.539386, 16.791678], [2.431174, 8.283545, 17.454243], [2.44004, 5.580855, 18.406191], [4.419668, 7.398234, 19.313605], [6.388893, 3.446341, 0.025498], [0.462132, 5.25891, 0.88346], [2.449079, 7.107775, 1.772589], [2.449626, 4.481272, 2.779327], [0.467596, 6.243054, 3.377962], [0.486501, 3.466633, 4.594528], [8.356789, 6.0482, 14.340751], [2.462188, 7.781288, 13.765689], [8.359077, 9.515658, 12.740739], [8.359908, 6.935343, 11.837246], [2.451484, 8.687423, 10.992177], [6.386989, 6.043316, 10.101714], [8.360994, 7.806339, 9.212696], [2.449854, 0.761029, 8.350797], [2.45058, 6.967595, 7.448277], [8.373519, 8.683352, 6.457869], [8.34622, 6.014604, 5.84457]]}, "relaxed_by_dft_angstrom": {"symbols": ["Pt", "Pt", "Pt", "Pt", "Pt", "Pt", "Pt", "Pt", "Pt", "Pt", "Pt", "Pt", "Pt", "Pt", "Pt", "Pt", "Pt", "Pt", "Pt", "Pt", "Pt", "Pt", "Pt", "Pt", "Pt", "Pt", "Pt", "Pt", "Pt", "Pt", "Pt", "Pt", "Pt", "Pt", "Pt", "Pt", "Pt", "Pt", "Pt", "Pt", "Pt", "Pt", "Pt", "Pt", "Pt", "Pt", "Pt", "Pt", "Pt", "Pt", "Ti", "Pt", "Pt", "Pt", "Pt", "Pt", "Pt", "Pt", "Pt", "Pt", "Pt", "Pt", "Pt", "Pt", "Pt", "Pt", "Pt", "Pt", "Pt", "Pt", "Pt", "Pt", "Pt", "Pt", "Pt", "Pt", "Pt", "Pt", "Pt", "Pt", "Pt", "Pt", "Pt", "Pt", "Pt", "Pt", "Pt", "Pt"], "cell": [[7.8796, 0.0, 0.0], [0.0, 8.809661, 0.0], [1.9699, 1.321449, 20.163874]], "positions": [[4.419325, 9.004605, 15.640886], [6.388536, 2.099488, 16.806579], [4.420685, 3.88024, 17.374194], [4.418883, 9.999748, 18.435558], [6.423459, 3.003596, 19.3365], [0.454859, 7.916177, 0.046339], [2.449236, 0.863522, 0.884584], [4.446268, 2.6727, 1.745053], [4.437206, 8.903555, 2.750365], [2.448691, 1.849255, 3.374375], [2.449542, 7.784715, 4.657696], [2.444249, 1.631414, 14.354182], [4.416695, 3.369069, 13.74911], [2.44962, 5.118284, 12.742477], [2.45079, 2.533184, 11.841805], [4.420227, 4.282971, 10.988058], [8.365663, 1.63804, 10.105909], [2.449597, 3.402948, 9.201672], [4.423287, 5.160525, 8.361027], [4.42247, 2.570541, 7.431022], [2.449548, 4.267101, 6.450509], [2.450556, 1.602778, 5.840605], [6.396644, 4.526719, 15.548199], [8.360072, 6.509839, 16.805656], [6.401263, 8.271732, 17.468943], [6.397774, 5.571152, 18.391699], [8.358759, 7.438474, 19.324296], [2.449099, 3.464535, -0.009555], [4.433707, 5.261496, 0.880932], [6.388799, 7.195213, 1.772598], [6.388524, 4.47936, 2.753402], [4.445607, 6.254768, 3.385505], [4.41865, 3.488272, 4.574841], [4.421638, 6.031397, 14.362087], [6.378621, 7.781342, 13.769648], [4.417312, 9.512745, 12.759702], [4.417815, 6.936877, 11.851569], [6.386471, 8.689044, 10.997857], [2.451149, 6.041742, 10.105223], [4.41846, 7.805383, 9.216444], [6.389481, 0.75923, 8.379327], [6.389734, 6.98009, 7.449202], [4.410827, 8.673399, 6.461607], [4.425926, 6.004386, 5.857688], [8.35725, 8.91586, 15.563051], [2.449727, 2.105022, 16.807201], [8.356997, 3.857849, 17.400106], [8.358928, 10.03951, 18.46034], [2.41415, 3.003624, 19.336829], [4.44313, 7.916285, 0.046228], [6.388707, 0.859059, 0.898493], [0.45179, 2.672692, 1.744844], [0.461032, 8.903006, 2.750529], [6.389031, 1.877692, 3.380577], [6.389735, 7.890292, 4.612716], [6.393767, 1.633954, 14.350878], [8.361314, 3.375386, 13.741086], [6.38861, 5.116475, 12.741424], [6.387585, 2.529718, 11.840705], [8.358018, 4.284252, 10.985685], [4.412963, 1.63899, 10.105674], [6.389623, 3.398297, 9.205125], [8.355384, 5.160821, 8.360508], [8.356958, 2.56948, 7.431221], [6.389735, 4.260517, 6.436792], [6.389324, 1.571951, 5.859928], [2.440767, 4.537549, 15.554673], [4.417957, 6.534671, 16.80609], [2.43621, 8.274912, 17.467908], [2.440191, 5.570922, 18.39275], [4.418735, 7.397518, 19.329494], [6.388548, 3.439008, -0.00074], [0.464311, 5.261585, 0.8808], [2.44893, 7.115969, 1.783539], [2.449656, 4.502176, 2.757999], [0.452185, 6.253952, 3.3856], [0.480163, 3.490312, 4.573604], [8.356487, 6.041071, 14.351565], [2.460081, 7.778713, 13.778592], [8.360482, 9.513903, 12.746931], [8.360305, 6.936877, 11.843517], [2.451866, 8.686509, 10.998663], [6.387553, 6.041804, 10.105699], [8.360638, 7.806149, 9.216109], [2.449888, 0.760538, 8.356437], [2.449784, 6.964037, 7.453377], [8.368639, 8.67371, 6.461255], [8.353779, 6.00521, 5.858012]]}}, {"cell": "clean Σ9(221) tilt boundary", "k_mesh": [4, 4, 2], "energy_eV": -1203525.8249037806, "stress_GPa": [[3.3946, -0.0, -0.0], [-0.0, 2.3259, 0.1208], [-0.0, 0.1208, -1.2792]], "total_site_moment_bohr_magnetons": 0.0, "start_made_by": "relaxation in the learned potential PET-OMat", "start_angstrom": {"symbols": ["Pt", "Pt", "Pt", "Pt", "Pt", "Pt", "Pt", "Pt", "Pt", "Pt", "Pt", "Pt", "Pt", "Pt", "Pt", "Pt", "Pt", "Pt", "Pt", "Pt", "Pt", "Pt", "Pt", "Pt", "Pt", "Pt", "Pt", "Pt", "Pt", "Pt", "Pt", "Pt", "Pt", "Pt", "Pt", "Pt", "Pt", "Pt", "Pt", "Pt", "Pt", "Pt", "Pt", "Pt", "Pt", "Pt", "Pt", "Pt", "Pt", "Pt", "Pt", "Pt", "Pt", "Pt", "Pt", "Pt", "Pt", "Pt", "Pt", "Pt", "Pt", "Pt", "Pt", "Pt", "Pt", "Pt", "Pt", "Pt", "Pt", "Pt", "Pt", "Pt", "Pt", "Pt", "Pt", "Pt", "Pt", "Pt", "Pt", "Pt", "Pt", "Pt", "Pt", "Pt", "Pt", "Pt", "Pt", "Pt", "Pt", "Pt", "Pt", "Pt", "Pt", "Pt", "Pt", "Pt"], "cell": [[8.357578, -0.0, -0.0], [-0.0, 8.357578, -0.0], [0.0, -0.835758, 21.700238]], "positions": [[0.687233, 4.968288, 16.364785], [2.080163, 0.817056, 17.518938], [0.687233, 3.093377, 18.173391], [2.080163, 5.440417, 18.677649], [0.687233, -0.65236, 19.332204], [2.080163, 1.646918, 20.132494], [0.687233, 4.044079, 20.742742], [2.080163, 6.387118, 21.317211], [0.687233, 1.113119, 0.409642], [2.080163, 3.456158, 0.984111], [0.687233, 5.853319, 1.594359], [2.080163, 8.152597, 2.394649], [0.687233, 2.059821, 3.049204], [2.080163, 4.40686, 3.553462], [0.687233, 6.683182, 4.207915], [2.080163, 2.531949, 5.362068], [2.080163, 7.262632, 15.732146], [0.687233, 1.244306, 15.19602], [2.080163, 3.504013, 14.542173], [0.687233, 5.818249, 13.769785], [2.080163, -0.184557, 13.14174], [0.687233, 2.145994, 12.554243], [2.080163, 4.441418, 11.825982], [0.687233, 6.758152, 11.163267], [2.080163, 0.742085, 10.563586], [0.687233, 3.058819, 9.900871], [2.080163, 5.354244, 9.17261], [0.687233, 7.684794, 8.585113], [2.080163, 1.681988, 7.957068], [0.687233, 3.996224, 7.18468], [2.080163, 6.255931, 6.530833], [0.687233, 0.237605, 5.994707], [3.473093, 4.968288, 16.364785], [4.866022, 0.817056, 17.518938], [3.473093, 3.093377, 18.173391], [4.866022, 5.440417, 18.677649], [3.473093, -0.65236, 19.332204], [4.866022, 1.646918, 20.132494], [3.473093, 4.044079, 20.742742], [4.866022, 6.387118, 21.317211], [3.473093, 1.113119, 0.409642], [4.866022, 3.456158, 0.984111], [3.473093, 5.853319, 1.594359], [4.866022, 8.152597, 2.394649], [3.473093, 2.059821, 3.049204], [4.866022, 4.40686, 3.553462], [3.473093, 6.683182, 4.207915], [4.866022, 2.531949, 5.362068], [4.866022, 7.262632, 15.732146], [3.473093, 1.244306, 15.19602], [4.866022, 3.504013, 14.542173], [3.473093, 5.818249, 13.769785], [4.866022, -0.184557, 13.14174], [3.473093, 2.145994, 12.554243], [4.866022, 4.441418, 11.825982], [3.473093, 6.758152, 11.163267], [4.866022, 0.742085, 10.563586], [3.473093, 3.058819, 9.900871], [4.866022, 5.354244, 9.17261], [3.473093, 7.684794, 8.585113], [4.866022, 1.681988, 7.957068], [3.473093, 3.996224, 7.18468], [4.866022, 6.255931, 6.530833], [3.473093, 0.237605, 5.994707], [6.258952, 4.968288, 16.364785], [7.651882, 0.817056, 17.518938], [6.258952, 3.093377, 18.173391], [7.651882, 5.440417, 18.677649], [6.258952, -0.65236, 19.332204], [7.651882, 1.646918, 20.132494], [6.258952, 4.044079, 20.742742], [7.651882, 6.387118, 21.317211], [6.258952, 1.113119, 0.409642], [7.651882, 3.456158, 0.984111], [6.258952, 5.853319, 1.594359], [7.651882, 8.152597, 2.394649], [6.258952, 2.059821, 3.049204], [7.651882, 4.40686, 3.553462], [6.258952, 6.683182, 4.207915], [7.651882, 2.531949, 5.362068], [7.651882, 7.262632, 15.732146], [6.258952, 1.244306, 15.19602], [7.651882, 3.504013, 14.542173], [6.258952, 5.818249, 13.769785], [7.651882, -0.184557, 13.14174], [6.258952, 2.145994, 12.554243], [7.651882, 4.441418, 11.825982], [6.258952, 6.758152, 11.163267], [7.651882, 0.742085, 10.563586], [6.258952, 3.058819, 9.900871], [7.651882, 5.354244, 9.17261], [6.258952, 7.684794, 8.585113], [7.651882, 1.681988, 7.957068], [6.258952, 3.996224, 7.18468], [7.651882, 6.255931, 6.530833], [6.258952, 0.237605, 5.994707]]}, "relaxed_by_dft_angstrom": {"symbols": ["Pt", "Pt", "Pt", "Pt", "Pt", "Pt", "Pt", "Pt", "Pt", "Pt", "Pt", "Pt", "Pt", "Pt", "Pt", "Pt", "Pt", "Pt", "Pt", "Pt", "Pt", "Pt", "Pt", "Pt", "Pt", "Pt", "Pt", "Pt", "Pt", "Pt", "Pt", "Pt", "Pt", "Pt", "Pt", "Pt", "Pt", "Pt", "Pt", "Pt", "Pt", "Pt", "Pt", "Pt", "Pt", "Pt", "Pt", "Pt", "Pt", "Pt", "Pt", "Pt", "Pt", "Pt", "Pt", "Pt", "Pt", "Pt", "Pt", "Pt", "Pt", "Pt", "Pt", "Pt", "Pt", "Pt", "Pt", "Pt", "Pt", "Pt", "Pt", "Pt", "Pt", "Pt", "Pt", "Pt", "Pt", "Pt", "Pt", "Pt", "Pt", "Pt", "Pt", "Pt", "Pt", "Pt", "Pt", "Pt", "Pt", "Pt", "Pt", "Pt", "Pt", "Pt", "Pt", "Pt"], "cell": [[8.357578, 0.0, 0.0], [0.0, 8.357578, 0.0], [0.0, -0.835758, 21.700238]], "positions": [[0.687233, 4.967512, 16.358728], [2.080163, 0.787674, 17.532526], [0.687233, 3.085748, 18.166855], [2.080163, 5.41784, 18.670108], [0.687233, -0.672473, 19.336219], [2.080163, 1.645806, 20.129926], [0.687233, 4.046754, 20.746951], [2.080163, 6.384783, 21.322869], [0.687233, 1.115454, 0.403984], [2.080163, 3.453483, 0.979902], [0.687233, 5.854431, 1.596927], [2.080163, 8.172711, 2.390634], [0.687233, 2.082397, 3.056745], [2.080163, 4.414489, 3.559998], [0.687233, 6.712563, 4.194327], [2.080163, 2.532725, 5.368125], [2.080163, 7.266, 15.711458], [0.687233, 1.245569, 15.215263], [2.080163, 3.506523, 14.548405], [0.687233, 5.819234, 13.757438], [2.080163, -0.182701, 13.127717], [0.687233, 2.153963, 12.572871], [2.080163, 4.440197, 11.824924], [0.687233, 6.74884, 11.146258], [2.080163, 0.751398, 10.580595], [0.687233, 3.06004, 9.901929], [2.080163, 5.346274, 9.153982], [0.687233, 7.682938, 8.599136], [2.080163, 1.681003, 7.969415], [0.687233, 3.993714, 7.178448], [2.080163, 6.254669, 6.51159], [0.687233, 0.234237, 6.015395], [3.473093, 4.967512, 16.358728], [4.866022, 0.787674, 17.532526], [3.473093, 3.085748, 18.166855], [4.866022, 5.41784, 18.670108], [3.473093, -0.672473, 19.336219], [4.866022, 1.645806, 20.129926], [3.473093, 4.046754, 20.746951], [4.866022, 6.384783, 21.322869], [3.473093, 1.115454, 0.403984], [4.866022, 3.453483, 0.979902], [3.473093, 5.854431, 1.596927], [4.866022, 8.172711, 2.390634], [3.473093, 2.082397, 3.056745], [4.866022, 4.414489, 3.559998], [3.473093, 6.712563, 4.194327], [4.866022, 2.532725, 5.368125], [4.866022, 7.266, 15.711458], [3.473093, 1.245569, 15.215263], [4.866022, 3.506523, 14.548405], [3.473093, 5.819234, 13.757438], [4.866022, -0.182701, 13.127717], [3.473093, 2.153963, 12.572871], [4.866022, 4.440197, 11.824924], [3.473093, 6.74884, 11.146258], [4.866022, 0.751398, 10.580595], [3.473093, 3.06004, 9.901929], [4.866022, 5.346274, 9.153982], [3.473093, 7.682938, 8.599136], [4.866022, 1.681003, 7.969415], [3.473093, 3.993714, 7.178448], [4.866022, 6.254669, 6.51159], [3.473093, 0.234237, 6.015395], [6.258952, 4.967512, 16.358728], [7.651882, 0.787674, 17.532526], [6.258952, 3.085748, 18.166855], [7.651882, 5.41784, 18.670108], [6.258952, -0.672473, 19.336219], [7.651882, 1.645806, 20.129926], [6.258952, 4.046754, 20.746951], [7.651882, 6.384783, 21.322869], [6.258952, 1.115454, 0.403984], [7.651882, 3.453483, 0.979902], [6.258952, 5.854431, 1.596927], [7.651882, 8.172711, 2.390634], [6.258952, 2.082397, 3.056745], [7.651882, 4.414489, 3.559998], [6.258952, 6.712563, 4.194327], [7.651882, 2.532725, 5.368125], [7.651882, 7.266, 15.711458], [6.258952, 1.245569, 15.215263], [7.651882, 3.506523, 14.548405], [6.258952, 5.819234, 13.757438], [7.651882, -0.182701, 13.127717], [6.258952, 2.153963, 12.572871], [7.651882, 4.440197, 11.824924], [6.258952, 6.74884, 11.146258], [7.651882, 0.751398, 10.580595], [6.258952, 3.06004, 9.901929], [7.651882, 5.346274, 9.153982], [6.258952, 7.682938, 8.599136], [7.651882, 1.681003, 7.969415], [6.258952, 3.993714, 7.178448], [7.651882, 6.254669, 6.51159], [6.258952, 0.234237, 6.015395]]}}, {"cell": "Σ9(221) tilt boundary with one Ti", "site": "in place of one Pt, 0.1 Å from site 8, with like sites only 2.78 Å apart, 12 neighbours at 2.66–2.82 Å and the next at 3.89", "energy_from_the_grain_eV": -0.167, "k_mesh": [4, 4, 2], "energy_eV": -1193497.6892598628, "stress_GPa": [[3.5787, -0.0, -0.0], [-0.0, 2.2903, 0.0428], [-0.0, 0.0428, -1.0899]], "total_site_moment_bohr_magnetons": 0.0, "start_made_by": "relaxation in the learned potential PET-OMat", "start_angstrom": {"symbols": ["Pt", "Pt", "Pt", "Pt", "Pt", "Pt", "Pt", "Pt", "Pt", "Pt", "Pt", "Pt", "Pt", "Pt", "Pt", "Pt", "Pt", "Pt", "Pt", "Pt", "Pt", "Pt", "Pt", "Pt", "Pt", "Pt", "Pt", "Pt", "Pt", "Pt", "Pt", "Pt", "Pt", "Pt", "Pt", "Pt", "Pt", "Pt", "Pt", "Pt", "Pt", "Pt", "Pt", "Pt", "Pt", "Pt", "Pt", "Pt", "Pt", "Pt", "Pt", "Pt", "Pt", "Pt", "Pt", "Pt", "Pt", "Pt", "Pt", "Pt", "Pt", "Pt", "Pt", "Pt", "Pt", "Pt", "Pt", "Pt", "Pt", "Pt", "Ti", "Pt", "Pt", "Pt", "Pt", "Pt", "Pt", "Pt", "Pt", "Pt", "Pt", "Pt", "Pt", "Pt", "Pt", "Pt", "Pt", "Pt", "Pt", "Pt", "Pt", "Pt", "Pt", "Pt", "Pt", "Pt"], "cell": [[8.357578, 0.0, 0.0], [0.0, 8.357578, 0.0], [0.0, -0.835758, 21.700238]], "positions": [[0.690076, 4.973326, 16.358733], [2.081107, 0.774764, 17.546872], [0.681853, 3.08584, 18.154316], [2.081107, 5.383416, 18.691365], [0.702548, -0.673899, 19.37559], [2.081107, 1.681295, 20.134348], [0.624488, 4.056526, 20.729699], [2.081107, 6.37834, 21.341354], [0.693241, 1.162769, 0.418022], [2.081107, 3.50888, 0.976064], [0.689481, 5.856385, 1.599771], [2.081107, 8.163699, 2.389052], [0.692792, 2.049979, 3.067545], [2.081107, 4.410413, 3.562374], [0.682723, 6.710233, 4.204371], [2.081107, 2.551651, 5.375398], [2.081107, 7.264643, 15.718979], [0.6857, 1.243509, 15.229469], [2.081107, 3.496109, 14.546783], [0.68857, 5.817282, 13.763078], [2.081107, -0.181761, 13.136013], [0.686874, 2.150878, 12.578952], [2.081107, 4.437702, 11.829261], [0.688008, 6.749404, 11.154402], [2.081107, 0.752297, 10.585258], [0.688027, 3.061178, 9.905747], [2.081107, 5.34972, 9.160845], [0.688394, 7.688737, 8.605147], [2.081107, 1.685779, 7.971057], [0.686058, 3.999643, 7.18201], [2.081107, 6.262815, 6.518249], [0.688776, 0.243854, 6.014555], [3.472138, 4.973326, 16.358733], [4.857794, 0.783583, 17.554165], [3.480361, 3.08584, 18.154316], [4.884925, 5.44553, 18.695656], [3.459666, -0.673899, 19.37559], [4.88419, 1.689956, 20.139258], [3.537727, 4.056526, 20.729699], [4.892555, 6.34802, 21.314514], [3.468973, 1.162769, 0.418022], [4.891734, 3.505579, 0.94362], [3.472733, 5.856385, 1.599771], [4.872771, 8.149222, 2.376302], [3.469422, 2.049979, 3.067545], [4.865526, 4.413985, 3.541226], [3.479491, 6.710233, 4.204371], [4.873179, 2.540749, 5.359332], [4.866547, 7.266407, 15.726971], [3.476514, 1.243509, 15.229469], [4.868968, 3.502042, 14.559019], [3.473644, 5.817282, 13.763078], [4.866854, -0.184172, 13.13845], [3.475341, 2.150878, 12.578952], [4.867077, 4.437891, 11.832903], [3.474206, 6.749404, 11.154402], [4.866345, 0.754263, 10.589416], [3.474187, 3.061178, 9.905747], [4.867171, 5.347615, 9.162254], [3.47382, 7.688737, 8.605147], [4.866252, 1.688277, 7.970783], [3.476156, 3.999643, 7.18201], [4.865796, 6.266917, 6.529891], [3.473438, 0.243854, 6.014555], [6.259896, 4.974298, 16.361353], [7.661998, 0.783583, 17.554165], [6.259896, 3.118235, 18.209467], [7.634867, 5.44553, 18.695656], [6.259896, -0.637739, 19.36527], [7.635602, 1.689956, 20.139258], [6.259896, 4.042731, 20.711011], [7.627238, 6.34802, 21.314514], [6.259896, 1.117119, 0.400047], [7.628058, 3.505579, 0.94362], [6.259896, 5.841054, 1.563487], [7.647021, 8.149222, 2.376302], [6.259896, 2.08112, 3.02315], [7.654266, 4.413985, 3.541226], [6.259896, 6.710997, 4.229169], [7.646613, 2.540749, 5.359332], [7.653245, 7.266407, 15.726971], [6.259896, 1.237826, 15.231421], [7.650824, 3.502042, 14.559019], [6.259896, 5.818946, 13.76396], [7.652938, -0.184172, 13.13845], [6.259896, 2.15197, 12.583473], [7.652716, 4.437891, 11.832903], [6.259896, 6.749594, 11.155191], [7.653447, 0.754263, 10.589416], [6.259896, 3.060793, 9.907416], [7.652621, 5.347615, 9.162254], [6.259896, 7.690216, 8.613368], [7.65354, 1.688277, 7.970783], [6.259896, 3.99865, 7.178281], [7.653996, 6.266917, 6.529891], [6.259896, 0.246855, 6.028051]]}, "relaxed_by_dft_angstrom": {"symbols": ["Pt", "Pt", "Pt", "Pt", "Pt", "Pt", "Pt", "Pt", "Pt", "Pt", "Pt", "Pt", "Pt", "Pt", "Pt", "Pt", "Pt", "Pt", "Pt", "Pt", "Pt", "Pt", "Pt", "Pt", "Pt", "Pt", "Pt", "Pt", "Pt", "Pt", "Pt", "Pt", "Pt", "Pt", "Pt", "Pt", "Pt", "Pt", "Pt", "Pt", "Pt", "Pt", "Pt", "Pt", "Pt", "Pt", "Pt", "Pt", "Pt", "Pt", "Pt", "Pt", "Pt", "Pt", "Pt", "Pt", "Pt", "Pt", "Pt", "Pt", "Pt", "Pt", "Pt", "Pt", "Pt", "Pt", "Pt", "Pt", "Pt", "Pt", "Ti", "Pt", "Pt", "Pt", "Pt", "Pt", "Pt", "Pt", "Pt", "Pt", "Pt", "Pt", "Pt", "Pt", "Pt", "Pt", "Pt", "Pt", "Pt", "Pt", "Pt", "Pt", "Pt", "Pt", "Pt", "Pt"], "cell": [[8.357578, 0.0, 0.0], [0.0, 8.357578, 0.0], [0.0, -0.835758, 21.700238]], "positions": [[0.684799, 4.962748, 16.364994], [2.081107, 0.782054, 17.536413], [0.692405, 3.082807, 18.163205], [2.081107, 5.388813, 18.697235], [0.698286, -0.668916, 19.362817], [2.081107, 1.665616, 20.136848], [0.632711, 4.051894, 20.737382], [2.081107, 6.385431, 21.336714], [0.692676, 1.159625, 0.421475], [2.081107, 3.514139, 0.978229], [0.692123, 5.868434, 1.603685], [2.081107, 8.15868, 2.392161], [0.692816, 2.042502, 3.064765], [2.081107, 4.410538, 3.557555], [0.681892, 6.707573, 4.2124], [2.081107, 2.552008, 5.371264], [2.081107, 7.254666, 15.724227], [0.687832, 1.237975, 15.21993], [2.081107, 3.496713, 14.5492], [0.687509, 5.814186, 13.767421], [2.081107, -0.183796, 13.138226], [0.686816, 2.150546, 12.575029], [2.081107, 4.438264, 11.831156], [0.687761, 6.751351, 11.157546], [2.081107, 0.751618, 10.582344], [0.687742, 3.062287, 9.904184], [2.081107, 5.35096, 9.165546], [0.688622, 7.69013, 8.604093], [2.081107, 1.689415, 7.969101], [0.686947, 4.003048, 7.179911], [2.081107, 6.267552, 6.524051], [0.688127, 0.249319, 6.013495], [3.477415, 4.962748, 16.364994], [4.859206, 0.804259, 17.541887], [3.469809, 3.082807, 18.163205], [4.876038, 5.445274, 18.707011], [3.463928, -0.668916, 19.362817], [4.884803, 1.682592, 20.143673], [3.529503, 4.051894, 20.737382], [4.892486, 6.347987, 21.308867], [3.469538, 1.159625, 0.421475], [4.89002, 3.506723, 0.948407], [3.470091, 5.868434, 1.603685], [4.872733, 8.143681, 2.373561], [3.469398, 2.042502, 3.064765], [4.859187, 4.412594, 3.534085], [3.480322, 6.707573, 4.2124], [4.873261, 2.545247, 5.357443], [4.864125, 7.265505, 15.729869], [3.474382, 1.237975, 15.21993], [4.871411, 3.500814, 14.562218], [3.474705, 5.814186, 13.767421], [4.866783, -0.185123, 13.138945], [3.475398, 2.150546, 12.575029], [4.866906, 4.438402, 11.833258], [3.474453, 6.751351, 11.157546], [4.867328, 0.753988, 10.584567], [3.474472, 3.062287, 9.904184], [4.866962, 5.350721, 9.164145], [3.473592, 7.69013, 8.604093], [4.867154, 1.691648, 7.966786], [3.475267, 4.003048, 7.179911], [4.864572, 6.270346, 6.533535], [3.474088, 0.249319, 6.013495], [6.259896, 4.987271, 16.377877], [7.660587, 0.804259, 17.541887], [6.259896, 3.115894, 18.209817], [7.643754, 5.445274, 18.707011], [6.259896, -0.633591, 19.352033], [7.634989, 1.682592, 20.143673], [6.259896, 4.024742, 20.704836], [7.627306, 6.347987, 21.308867], [6.259896, 1.109382, 0.403388], [7.629772, 3.506723, 0.948407], [6.259896, 5.839622, 1.560516], [7.647059, 8.143681, 2.373561], [6.259896, 2.073666, 3.02532], [7.660605, 4.412594, 3.534085], [6.259896, 6.700031, 4.230724], [7.646532, 2.545247, 5.357443], [7.655667, 7.265505, 15.729869], [6.259896, 1.236194, 15.224059], [7.648381, 3.500814, 14.562218], [6.259896, 5.815641, 13.769321], [7.653009, -0.185123, 13.138945], [6.259896, 2.152036, 12.580352], [7.652886, 4.438402, 11.833258], [6.259896, 6.751307, 11.158211], [7.652464, 0.753988, 10.584567], [6.259896, 3.063313, 9.905231], [7.65283, 5.350721, 9.164145], [6.259896, 7.692396, 8.608411], [7.652638, 1.691648, 7.966786], [6.259896, 4.004838, 7.176883], [7.65522, 6.270346, 6.533535], [6.259896, 0.249698, 6.019295]]}}, {"cell": "Σ9(221) tilt boundary with one Ti", "site": "in place of one Pt, 0.0 Å from site 5, with like sites only 2.76 Å apart, 12 neighbours at 2.72–2.84 Å and the next at 3.84", "energy_from_the_grain_eV": -0.037, "k_mesh": [4, 4, 2], "energy_eV": -1193497.5580211359, "stress_GPa": [[3.4813, -0.0, -0.0], [-0.0, 2.164, 0.2034], [-0.0, 0.2034, -0.9409]], "total_site_moment_bohr_magnetons": 0.0, "start_made_by": "relaxation in the learned potential PET-OMat", "start_angstrom": {"symbols": ["Pt", "Pt", "Pt", "Pt", "Pt", "Pt", "Pt", "Pt", "Pt", "Pt", "Pt", "Pt", "Pt", "Pt", "Pt", "Pt", "Pt", "Pt", "Pt", "Pt", "Pt", "Pt", "Pt", "Pt", "Pt", "Pt", "Pt", "Pt", "Pt", "Pt", "Pt", "Pt", "Pt", "Pt", "Pt", "Pt", "Pt", "Pt", "Pt", "Pt", "Ti", "Pt", "Pt", "Pt", "Pt", "Pt", "Pt", "Pt", "Pt", "Pt", "Pt", "Pt", "Pt", "Pt", "Pt", "Pt", "Pt", "Pt", "Pt", "Pt", "Pt", "Pt", "Pt", "Pt", "Pt", "Pt", "Pt", "Pt", "Pt", "Pt", "Pt", "Pt", "Pt", "Pt", "Pt", "Pt", "Pt", "Pt", "Pt", "Pt", "Pt", "Pt", "Pt", "Pt", "Pt", "Pt", "Pt", "Pt", "Pt", "Pt", "Pt", "Pt", "Pt", "Pt", "Pt", "Pt"], "cell": [[8.357578, 0.0, 0.0], [0.0, 8.357578, 0.0], [0.0, -0.835758, 21.700238]], "positions": [[0.693754, 4.998706, 16.370049], [2.084627, 0.800925, 17.551259], [0.66887, 3.085553, 18.147934], [2.076367, 5.405176, 18.704441], [0.689061, -0.687297, 19.344951], [2.102675, 1.63263, 20.147781], [0.682164, 3.996405, 20.761769], [2.094818, 6.401482, 21.354811], [0.745225, 1.106262, 0.398393], [2.103256, 3.404864, 0.972489], [0.684063, 5.868201, 1.598708], [2.103935, 8.194874, 2.354834], [0.688902, 2.070046, 3.063433], [2.078308, 4.409204, 3.55452], [0.675016, 6.664695, 4.212878], [2.079595, 2.527932, 5.369676], [2.08246, 7.285942, 15.72235], [0.687381, 1.264231, 15.224733], [2.082927, 3.52239, 14.559252], [0.689732, 5.832795, 13.762214], [2.081073, -0.169097, 13.135057], [0.688951, 2.167439, 12.580842], [2.081818, 4.450713, 11.830498], [0.689067, 6.761354, 11.153863], [2.081358, 0.763697, 10.584362], [0.688942, 3.070192, 9.906183], [2.082436, 5.357241, 9.158557], [0.691632, 7.700245, 8.604778], [2.081212, 1.690876, 7.968342], [0.688153, 4.010821, 7.185465], [2.085343, 6.26722, 6.514397], [0.689082, 0.238625, 6.000113], [3.474037, 4.994591, 16.375957], [4.863447, 0.800925, 17.551259], [3.474037, 3.093137, 18.177703], [4.871707, 5.405176, 18.704441], [3.474037, -0.659526, 19.400376], [4.845398, 1.63263, 20.147781], [3.474037, 4.056446, 20.758003], [4.853256, 6.401482, 21.354811], [3.474037, 1.115893, 0.362957], [4.844818, 3.404864, 0.972489], [3.474037, 5.829436, 1.603854], [4.844139, 8.194874, 2.354834], [3.474037, 2.115182, 3.000335], [4.869765, 4.409204, 3.55452], [3.474037, 6.728149, 4.177383], [4.868478, 2.527932, 5.369676], [4.865614, 7.285942, 15.72235], [3.474037, 1.259753, 15.226852], [4.865146, 3.52239, 14.559252], [3.474037, 5.832523, 13.765399], [4.867, -0.169097, 13.135057], [3.474037, 2.166051, 12.579857], [4.866255, 4.450713, 11.830498], [3.474037, 6.760921, 11.152438], [4.866715, 0.763697, 10.584362], [3.474037, 3.070957, 9.903717], [4.865637, 5.357241, 9.158557], [3.474037, 7.693373, 8.601389], [4.866862, 1.690876, 7.968342], [3.474037, 4.001099, 7.173878], [4.862731, 6.26722, 6.514397], [3.474037, 0.2413, 6.008175], [6.25432, 4.998706, 16.370049], [7.652826, 0.783117, 17.537322], [6.279204, 3.085553, 18.147934], [7.652826, 5.398765, 18.697022], [6.259012, -0.687297, 19.344951], [7.652826, 1.602322, 20.130558], [6.26591, 3.996405, 20.761769], [7.652826, 6.379238, 21.335231], [6.202849, 1.106262, 0.398393], [7.652826, 3.4135, 0.978318], [6.264011, 5.868201, 1.598708], [7.652826, 8.185058, 2.392607], [6.259171, 2.070046, 3.063433], [7.652826, 4.399975, 3.539855], [6.273058, 6.664695, 4.212878], [7.652826, 2.545332, 5.378024], [7.652826, 7.279341, 15.708346], [6.260692, 1.264231, 15.224733], [7.652826, 3.52641, 14.559147], [6.258342, 5.832795, 13.762214], [7.652826, -0.167205, 13.131336], [6.259123, 2.167439, 12.580842], [7.652826, 4.450917, 11.83112], [6.259007, 6.761354, 11.153863], [7.652826, 0.765326, 10.586025], [6.259132, 3.070192, 9.906183], [7.652826, 5.359118, 9.168639], [6.256441, 7.700245, 8.604778], [7.652826, 1.692072, 7.969191], [6.25992, 4.010821, 7.185465], [7.652826, 6.284178, 6.548843], [6.258991, 0.238625, 6.000113]]}, "relaxed_by_dft_angstrom": {"symbols": ["Pt", "Pt", "Pt", "Pt", "Pt", "Pt", "Pt", "Pt", "Pt", "Pt", "Pt", "Pt", "Pt", "Pt", "Pt", "Pt", "Pt", "Pt", "Pt", "Pt", "Pt", "Pt", "Pt", "Pt", "Pt", "Pt", "Pt", "Pt", "Pt", "Pt", "Pt", "Pt", "Pt", "Pt", "Pt", "Pt", "Pt", "Pt", "Pt", "Pt", "Ti", "Pt", "Pt", "Pt", "Pt", "Pt", "Pt", "Pt", "Pt", "Pt", "Pt", "Pt", "Pt", "Pt", "Pt", "Pt", "Pt", "Pt", "Pt", "Pt", "Pt", "Pt", "Pt", "Pt", "Pt", "Pt", "Pt", "Pt", "Pt", "Pt", "Pt", "Pt", "Pt", "Pt", "Pt", "Pt", "Pt", "Pt", "Pt", "Pt", "Pt", "Pt", "Pt", "Pt", "Pt", "Pt", "Pt", "Pt", "Pt", "Pt", "Pt", "Pt", "Pt", "Pt", "Pt", "Pt"], "cell": [[8.357578, 0.0, 0.0], [0.0, 8.357578, 0.0], [0.0, -0.835758, 21.700238]], "positions": [[0.695047, 4.997452, 16.374054], [2.082752, 0.802877, 17.546331], [0.671604, 3.088588, 18.152816], [2.076452, 5.413446, 18.712524], [0.683764, -0.684738, 19.339719], [2.103583, 1.627912, 20.147643], [0.684009, 3.991684, 20.762955], [2.093119, 6.405455, 21.354732], [0.737651, 1.106347, 0.402324], [2.101359, 3.407736, 0.972772], [0.685648, 5.865044, 1.595302], [2.101984, 8.192649, 2.360102], [0.68493, 2.069688, 3.060894], [2.074359, 4.407093, 3.550621], [0.677333, 6.663782, 4.21325], [2.083051, 2.524127, 5.365033], [2.084057, 7.28316, 15.722108], [0.688502, 1.26246, 15.223395], [2.082308, 3.521607, 14.560858], [0.690084, 5.831791, 13.765716], [2.0815, -0.168675, 13.135407], [0.689256, 2.167389, 12.5782], [2.081184, 4.450968, 11.831564], [0.688608, 6.763452, 11.157357], [2.081878, 0.764263, 10.580121], [0.688745, 3.072064, 9.904198], [2.081177, 5.359869, 9.160126], [0.691569, 7.700963, 8.603404], [2.082539, 1.693538, 7.966874], [0.68822, 4.008155, 7.182254], [2.083493, 6.265637, 6.515448], [0.68883, 0.237785, 5.997587], [3.474037, 4.98964, 16.38111], [4.865322, 0.802877, 17.546331], [3.474037, 3.095387, 18.186933], [4.871622, 5.413446, 18.712524], [3.474037, -0.652347, 19.394926], [4.84449, 1.627912, 20.147643], [3.474037, 4.058029, 20.764191], [4.854955, 6.405455, 21.354732], [3.474037, 1.115839, 0.379624], [4.846714, 3.407736, 0.972772], [3.474037, 5.83659, 1.604307], [4.846089, 8.192649, 2.360102], [3.474037, 2.12235, 2.994072], [4.873714, 4.407093, 3.550621], [3.474037, 6.712253, 4.183644], [4.865023, 2.524127, 5.365033], [4.864017, 7.28316, 15.722108], [3.474037, 1.259672, 15.225039], [4.865766, 3.521607, 14.560858], [3.474037, 5.830475, 13.767399], [4.866573, -0.168675, 13.135407], [3.474037, 2.165779, 12.578529], [4.86689, 4.450968, 11.831564], [3.474037, 6.762184, 11.153884], [4.866196, 0.764263, 10.580121], [3.474037, 3.074472, 9.903136], [4.866896, 5.359869, 9.160126], [3.474037, 7.694484, 8.59735], [4.865534, 1.693538, 7.966874], [3.474037, 4.005119, 7.173929], [4.864581, 6.265637, 6.515448], [3.474037, 0.239592, 6.005193], [6.253027, 4.997452, 16.374054], [7.652826, 0.785019, 17.529541], [6.27647, 3.088588, 18.152816], [7.652826, 5.403179, 18.695945], [6.26431, -0.684738, 19.339719], [7.652826, 1.595235, 20.12509], [6.264065, 3.991684, 20.762955], [7.652826, 6.375457, 21.330618], [6.210423, 1.106347, 0.402324], [7.652826, 3.416232, 0.97567], [6.262425, 5.865044, 1.595302], [7.652826, 8.177196, 2.397498], [6.263144, 2.069688, 3.060894], [7.652826, 4.401827, 3.537514], [6.270741, 6.663782, 4.21325], [7.652826, 2.546664, 5.372161], [7.652826, 7.276181, 15.70962], [6.259571, 1.26246, 15.223395], [7.652826, 3.523789, 14.561289], [6.257989, 5.831791, 13.765716], [7.652826, -0.165877, 13.133096], [6.258818, 2.167389, 12.5782], [7.652826, 4.45098, 11.83223], [6.259466, 6.763452, 11.157357], [7.652826, 0.766635, 10.582883], [6.259329, 3.072064, 9.904198], [7.652826, 5.361268, 9.170147], [6.256505, 7.700963, 8.603404], [7.652826, 1.69129, 7.966252], [6.259854, 4.008155, 7.182254], [7.652826, 6.2837, 6.553519], [6.259244, 0.237785, 5.997587]]}}, {"cell": "Σ9(221) tilt boundary with one Ti", "site": "in place of one Pt, 0.1 Å from site 10, with like sites only 2.77 Å apart, 12 neighbours at 2.69–2.79 Å and the next at 3.90", "energy_from_the_grain_eV": 0.231, "k_mesh": [4, 4, 2], "energy_eV": -1193497.290340652, "stress_GPa": [[3.5234, -0.0, -0.0], [-0.0, 2.2438, 0.0896], [-0.0, 0.0896, -0.9773]], "total_site_moment_bohr_magnetons": 0.0, "start_made_by": "relaxation in the learned potential PET-OMat", "start_angstrom": {"symbols": ["Pt", "Pt", "Pt", "Pt", "Pt", "Pt", "Pt", "Pt", "Pt", "Pt", "Pt", "Pt", "Pt", "Pt", "Pt", "Pt", "Pt", "Pt", "Pt", "Pt", "Pt", "Pt", "Pt", "Pt", "Pt", "Pt", "Pt", "Pt", "Pt", "Pt", "Pt", "Pt", "Pt", "Pt", "Pt", "Pt", "Pt", "Pt", "Pt", "Pt", "Pt", "Pt", "Pt", "Pt", "Pt", "Pt", "Pt", "Pt", "Pt", "Pt", "Pt", "Pt", "Pt", "Pt", "Pt", "Pt", "Pt", "Pt", "Pt", "Pt", "Pt", "Pt", "Pt", "Pt", "Pt", "Pt", "Pt", "Pt", "Pt", "Pt", "Pt", "Pt", "Pt", "Pt", "Pt", "Pt", "Pt", "Pt", "Pt", "Pt", "Pt", "Pt", "Pt", "Ti", "Pt", "Pt", "Pt", "Pt", "Pt", "Pt", "Pt", "Pt", "Pt", "Pt", "Pt", "Pt"], "cell": [[8.357578, 0.0, 0.0], [0.0, 8.357578, 0.0], [0.0, -0.835758, 21.700238]], "positions": [[0.69142, 4.933808, 16.362499], [2.081107, 0.778935, 17.511717], [0.689048, 3.072663, 18.178343], [2.081107, 5.410736, 18.672777], [0.687032, -0.67249, 19.325429], [2.081107, 1.635511, 20.129657], [0.687556, 4.042631, 20.752292], [2.081107, 6.383724, 21.318891], [0.688038, 1.110588, 0.406059], [2.081107, 3.448284, 0.981518], [0.687914, 5.856561, 1.596983], [2.081107, 8.173802, 2.393827], [0.687373, 2.082513, 3.064115], [2.081107, 4.419566, 3.555756], [0.686921, 6.712342, 4.199979], [2.081107, 2.549257, 5.370159], [2.081107, 7.216318, 15.703375], [0.695299, 1.208769, 15.187948], [2.081107, 3.517819, 14.527963], [0.626771, 5.830384, 13.766301], [2.081107, -0.183465, 13.125316], [0.688849, 2.190037, 12.562788], [2.081107, 4.491113, 11.833194], [0.689869, 6.768519, 11.154062], [2.081107, 0.771805, 10.579297], [0.693803, 3.065852, 9.901655], [2.081107, 5.356471, 9.160273], [0.685964, 7.691216, 8.600486], [2.081107, 1.674321, 7.950549], [0.686552, 4.003197, 7.196153], [2.081107, 6.263109, 6.517414], [0.688915, 0.243013, 6.010329], [3.470794, 4.933808, 16.362499], [4.875206, 0.804573, 17.526403], [3.473166, 3.072663, 18.178343], [4.865108, 5.416404, 18.670649], [3.475182, -0.67249, 19.325429], [4.86748, 1.640314, 20.136534], [3.474658, 4.042631, 20.752292], [4.866581, 6.383878, 21.321901], [3.474177, 1.110588, 0.406059], [4.86798, 3.448804, 0.985185], [3.474301, 5.856561, 1.596983], [4.86707, 8.171404, 2.39657], [3.474841, 2.082513, 3.064115], [4.866493, 4.41625, 3.559385], [3.475293, 6.712342, 4.199979], [4.865962, 2.554038, 5.382426], [4.848892, 7.23989, 15.714397], [3.466915, 1.208769, 15.187948], [4.887917, 3.549306, 14.53264], [3.535443, 5.830384, 13.766301], [4.887884, -0.209949, 13.148729], [3.473365, 2.190037, 12.562788], [4.897084, 4.478285, 11.878316], [3.472345, 6.768519, 11.154062], [4.867372, 0.749628, 10.589835], [3.468411, 3.065852, 9.901655], [4.870713, 5.359649, 9.188596], [3.47625, 7.691216, 8.600486], [4.872435, 1.687752, 7.976454], [3.475662, 4.003197, 7.196153], [4.869731, 6.272056, 6.526636], [3.4733, 0.243013, 6.010329], [6.259896, 5.001213, 16.362952], [7.644587, 0.804573, 17.526403], [6.259896, 3.089494, 18.164168], [7.654684, 5.416404, 18.670649], [6.259896, -0.673161, 19.335354], [7.652312, 1.640314, 20.136534], [6.259896, 4.041791, 20.748016], [7.653212, 6.383878, 21.321901], [6.259896, 1.11059, 0.410955], [7.651812, 3.448804, 0.985185], [6.259896, 5.853966, 1.596327], [7.652722, 8.171404, 2.39657], [6.259896, 2.077906, 3.071914], [7.6533, 4.41625, 3.559385], [6.259896, 6.705533, 4.200492], [7.65383, 2.554038, 5.382426], [7.6709, 7.23989, 15.714397], [6.259896, 1.27069, 15.221282], [7.631875, 3.549306, 14.53264], [6.259896, 5.879269, 13.790123], [7.631908, -0.209949, 13.148729], [6.259896, 2.139013, 12.584533], [7.622709, 4.478285, 11.878316], [6.259896, 6.749488, 11.207248], [7.65242, 0.749628, 10.589835], [6.259896, 3.070653, 9.941032], [7.649079, 5.359649, 9.188596], [6.259896, 7.695738, 8.592609], [7.647357, 1.687752, 7.976454], [6.259896, 4.008414, 7.208329], [7.650062, 6.272056, 6.526636], [6.259896, 0.253769, 5.99054]]}, "relaxed_by_dft_angstrom": {"symbols": ["Pt", "Pt", "Pt", "Pt", "Pt", "Pt", "Pt", "Pt", "Pt", "Pt", "Pt", "Pt", "Pt", "Pt", "Pt", "Pt", "Pt", "Pt", "Pt", "Pt", "Pt", "Pt", "Pt", "Pt", "Pt", "Pt", "Pt", "Pt", "Pt", "Pt", "Pt", "Pt", "Pt", "Pt", "Pt", "Pt", "Pt", "Pt", "Pt", "Pt", "Pt", "Pt", "Pt", "Pt", "Pt", "Pt", "Pt", "Pt", "Pt", "Pt", "Pt", "Pt", "Pt", "Pt", "Pt", "Pt", "Pt", "Pt", "Pt", "Pt", "Pt", "Pt", "Pt", "Pt", "Pt", "Pt", "Pt", "Pt", "Pt", "Pt", "Pt", "Pt", "Pt", "Pt", "Pt", "Pt", "Pt", "Pt", "Pt", "Pt", "Pt", "Pt", "Pt", "Ti", "Pt", "Pt", "Pt", "Pt", "Pt", "Pt", "Pt", "Pt", "Pt", "Pt", "Pt", "Pt"], "cell": [[8.357578, 0.0, 0.0], [0.0, 8.357578, 0.0], [0.0, -0.835758, 21.700238]], "positions": [[0.696332, 4.938912, 16.370721], [2.081107, 0.79022, 17.505929], [0.68372, 3.071004, 18.179099], [2.081107, 5.406026, 18.677592], [0.689145, -0.669987, 19.322634], [2.081107, 1.635493, 20.129041], [0.68709, 4.043634, 20.751583], [2.081107, 6.385721, 21.320492], [0.688913, 1.110469, 0.408089], [2.081107, 3.448553, 0.981615], [0.687, 5.855729, 1.595219], [2.081107, 8.166433, 2.39689], [0.687696, 2.073825, 3.065324], [2.081107, 4.414481, 3.549659], [0.685231, 6.696565, 4.203206], [2.081107, 2.555695, 5.373022], [2.081107, 7.222727, 15.702379], [0.694434, 1.212911, 15.182346], [2.081107, 3.51414, 14.526796], [0.630682, 5.826175, 13.770888], [2.081107, -0.186172, 13.119256], [0.688047, 2.179679, 12.557506], [2.081107, 4.490622, 11.832421], [0.693592, 6.772208, 11.150251], [2.081107, 0.768874, 10.565862], [0.695383, 3.067898, 9.902712], [2.081107, 5.366367, 9.160449], [0.686259, 7.697514, 8.587112], [2.081107, 1.680536, 7.945245], [0.684233, 4.008344, 7.201041], [2.081107, 6.258888, 6.51559], [0.692209, 0.245867, 5.995475], [3.465882, 4.938912, 16.370721], [4.877338, 0.807125, 17.525877], [3.478494, 3.071004, 18.179099], [4.862528, 5.424612, 18.672455], [3.473069, -0.669987, 19.322634], [4.86856, 1.640423, 20.137672], [3.475125, 4.043634, 20.751583], [4.866531, 6.386001, 21.320996], [3.473301, 1.110469, 0.408089], [4.867014, 3.448411, 0.982987], [3.475214, 5.855729, 1.595219], [4.86696, 8.16464, 2.398781], [3.474518, 2.073825, 3.065324], [4.868158, 4.408395, 3.552636], [3.476983, 6.696565, 4.203206], [4.86725, 2.554963, 5.38246], [4.845441, 7.24994, 15.711225], [3.467781, 1.212911, 15.182346], [4.886725, 3.548318, 14.533158], [3.531532, 5.826175, 13.770888], [4.885801, -0.214587, 13.146804], [3.474167, 2.179679, 12.557506], [4.893802, 4.472936, 11.883276], [3.468622, 6.772208, 11.150251], [4.867067, 0.745464, 10.585388], [3.466831, 3.067898, 9.902712], [4.871785, 5.363761, 9.201657], [3.475955, 7.697514, 8.587112], [4.872365, 1.691995, 7.973565], [3.477982, 4.008344, 7.201041], [4.868495, 6.277963, 6.536377], [3.470005, 0.245867, 5.995475], [6.259896, 5.009434, 16.370593], [7.642454, 0.807125, 17.525877], [6.259896, 3.095249, 18.167016], [7.657264, 5.424612, 18.672455], [6.259896, -0.668844, 19.335109], [7.651232, 1.640423, 20.137672], [6.259896, 4.044404, 20.749607], [7.653261, 6.386001, 21.320996], [6.259896, 1.109725, 0.414035], [7.652778, 3.448411, 0.982987], [6.259896, 5.855201, 1.59554], [7.652832, 8.16464, 2.398781], [6.259896, 2.069472, 3.069375], [7.651635, 4.408395, 3.552636], [6.259896, 6.690801, 4.206842], [7.652542, 2.554963, 5.38246], [7.674351, 7.24994, 15.711225], [6.259896, 1.274118, 15.211426], [7.633067, 3.548318, 14.533158], [6.259896, 5.873571, 13.818813], [7.633991, -0.214587, 13.146804], [6.259896, 2.130519, 12.581172], [7.62599, 4.472936, 11.883276], [6.259896, 6.743755, 11.218103], [7.652725, 0.745464, 10.585388], [6.259896, 3.069065, 9.945138], [7.648007, 5.363761, 9.201657], [6.259896, 7.701795, 8.594039], [7.647427, 1.691995, 7.973565], [6.259896, 4.0137, 7.213765], [7.651298, 6.277963, 6.536377], [6.259896, 0.252655, 5.987861]]}}, {"cell": "clean Σ5(100) twist boundary", "k_mesh": [4, 4, 2], "energy_eV": -1253672.4821451278, "stress_GPa": [[2.4129, -0.0, 0.0], [-0.0, 2.4129, -0.0], [0.0, -0.0, -0.9947]], "total_site_moment_bohr_magnetons": 0.0, "start_made_by": "relaxation in the learned potential PET-OMat", "start_angstrom": {"symbols": ["Pt", "Pt", "Pt", "Pt", "Pt", "Pt", "Pt", "Pt", "Pt", "Pt", "Pt", "Pt", "Pt", "Pt", "Pt", "Pt", "Pt", "Pt", "Pt", "Pt", "Pt", "Pt", "Pt", "Pt", "Pt", "Pt", "Pt", "Pt", "Pt", "Pt", "Pt", "Pt", "Pt", "Pt", "Pt", "Pt", "Pt", "Pt", "Pt", "Pt", "Pt", "Pt", "Pt", "Pt", "Pt", "Pt", "Pt", "Pt", "Pt", "Pt", "Pt", "Pt", "Pt", "Pt", "Pt", "Pt", "Pt", "Pt", "Pt", "Pt", "Pt", "Pt", "Pt", "Pt", "Pt", "Pt", "Pt", "Pt", "Pt", "Pt", "Pt", "Pt", "Pt", "Pt", "Pt", "Pt", "Pt", "Pt", "Pt", "Pt", "Pt", "Pt", "Pt", "Pt", "Pt", "Pt", "Pt", "Pt", "Pt", "Pt", "Pt", "Pt", "Pt", "Pt", "Pt", "Pt", "Pt", "Pt", "Pt", "Pt"], "cell": [[8.357578, -2.785859, 0.0], [2.785859, 8.357578, 0.0], [0.0, 0.0, 20.254744]], "positions": [[8.416863, 2.806473, 16.38125], [2.733292, 2.79215, 16.38125], [2.79638, 5.529245, 16.38125], [5.575078, 2.799312, 16.063227], [8.353775, 0.069378, 16.38125], [9.761777, 4.234107, 18.28281], [4.224013, 4.184331, 18.28281], [6.926142, 1.414292, 18.28281], [1.388378, 1.364517, 18.28281], [1.396289, 4.192241, 18.35527], [8.360937, -2.772407, 0.010568], [8.36079, -0.001973, 0.010568], [8.345511, 2.799459, 0.010568], [2.804644, 2.799164, 0.010568], [2.789365, 5.600597, 0.010568], [1.388378, 1.364517, 1.993071], [9.753866, 1.406382, 1.92061], [9.761777, 4.234107, 1.993071], [4.224013, 4.184331, 1.993071], [6.926142, 1.414292, 1.993071], [2.733292, 2.79215, 3.894631], [2.79638, 5.529245, 3.894631], [8.360937, -2.772407, 4.212654], [8.353775, 0.069378, 3.894631], [8.416863, 2.806473, 3.894631], [3.107089, 6.461373, 14.022003], [8.043066, -0.862749, 14.022003], [7.484735, 3.117183, 14.022003], [9.753866, 1.406382, 14.340026], [3.66542, 2.481441, 14.022003], [7.842003, 1.109005, 12.120443], [1.693665, 2.280378, 12.120443], [9.45649, 3.318245, 12.120443], [3.308152, 4.489618, 12.120443], [8.360937, -2.772407, 12.047982], [9.753866, 1.406382, 10.13794], [3.612547, 2.529863, 10.13794], [3.058666, 6.4085, 10.13794], [8.091489, -0.809877, 10.13794], [7.537608, 3.06876, 10.13794], [3.308152, 4.489618, 8.155438], [5.575078, 2.799312, 8.227898], [7.842003, 1.109005, 8.155438], [1.693665, 2.280378, 8.155438], [9.45649, 3.318245, 8.155438], [8.043066, -0.862749, 6.253878], [7.484735, 3.117183, 6.253878], [9.753866, 1.406382, 5.935855], [3.66542, 2.481441, 6.253878], [3.107089, 6.461373, 6.253878], [2.845144, 0.020614, 16.38125], [8.305011, 5.578009, 16.38125], [5.582239, -0.042474, 16.38125], [8.360937, -2.772407, 16.063227], [5.567916, 5.641097, 16.38125], [4.190058, 1.448247, 18.28281], [7.009873, -1.387388, 18.28281], [4.140283, 6.986011, 18.28281], [6.960097, 4.150376, 18.28281], [4.182148, -1.379477, 18.35527], [5.575078, 2.799312, 0.010568], [5.57493, 5.569745, 0.010568], [2.773793, 0.0136, 0.010568], [8.376362, 5.585024, 0.010568], [5.575225, 0.028878, 0.010568], [6.960097, 4.150376, 1.993071], [4.182148, -1.379477, 1.92061], [4.190058, 1.448247, 1.993071], [7.009873, -1.387388, 1.993071], [4.140283, 6.986011, 1.993071], [8.305011, 5.578009, 3.894631], [5.582239, -0.042474, 3.894631], [5.575078, 2.799312, 4.212654], [5.567916, 5.641097, 3.894631], [2.845144, 0.020614, 3.894631], [5.892948, 0.889654, 14.022003], [5.257207, 4.708969, 14.022003], [1.913017, 0.331323, 14.022003], [4.182148, -1.379477, 14.340026], [9.237138, 5.2673, 14.022003], [5.056144, 6.680724, 12.120443], [7.265384, 5.066238, 12.120443], [3.884771, 0.532386, 12.120443], [6.094011, -1.0821, 12.120443], [5.575078, 2.799312, 12.047982], [4.182148, -1.379477, 10.13794], [9.184266, 5.315723, 10.13794], [5.844526, 0.836781, 10.13794], [5.305629, 4.761842, 10.13794], [1.965889, 0.282901, 10.13794], [6.094011, -1.0821, 8.155438], [8.360937, -2.772407, 8.227898], [5.056144, 6.680724, 8.155438], [7.265384, 5.066238, 8.155438], [3.884771, 0.532386, 8.155438], [5.257207, 4.708969, 6.253878], [1.913017, 0.331323, 6.253878], [4.182148, -1.379477, 5.935855], [9.237138, 5.2673, 6.253878], [5.892948, 0.889654, 6.253878]]}, "relaxed_by_dft_angstrom": {"symbols": ["Pt", "Pt", "Pt", "Pt", "Pt", "Pt", "Pt", "Pt", "Pt", "Pt", "Pt", "Pt", "Pt", "Pt", "Pt", "Pt", "Pt", "Pt", "Pt", "Pt", "Pt", "Pt", "Pt", "Pt", "Pt", "Pt", "Pt", "Pt", "Pt", "Pt", "Pt", "Pt", "Pt", "Pt", "Pt", "Pt", "Pt", "Pt", "Pt", "Pt", "Pt", "Pt", "Pt", "Pt", "Pt", "Pt", "Pt", "Pt", "Pt", "Pt", "Pt", "Pt", "Pt", "Pt", "Pt", "Pt", "Pt", "Pt", "Pt", "Pt", "Pt", "Pt", "Pt", "Pt", "Pt", "Pt", "Pt", "Pt", "Pt", "Pt", "Pt", "Pt", "Pt", "Pt", "Pt", "Pt", "Pt", "Pt", "Pt", "Pt", "Pt", "Pt", "Pt", "Pt", "Pt", "Pt", "Pt", "Pt", "Pt", "Pt", "Pt", "Pt", "Pt", "Pt", "Pt", "Pt", "Pt", "Pt", "Pt", "Pt"], "cell": [[8.357578, -2.785859, 0.0], [2.785859, 8.357578, 0.0], [0.0, 0.0, 20.254744]], "positions": [[8.420555, 2.809846, 16.383291], [2.7296, 2.788777, 16.383291], [2.799753, 5.525553, 16.383291], [5.575078, 2.799312, 16.02925], [8.350402, 0.07307, 16.383291], [9.752574, 4.247241, 18.284519], [4.237148, 4.193533, 18.284519], [6.913007, 1.40509, 18.284519], [1.397581, 1.351382, 18.284519], [1.396289, 4.192241, 18.360767], [8.360937, -2.772407, 0.010568], [8.372102, -0.00792, 0.010568], [8.339564, 2.788147, 0.010568], [2.810591, 2.810477, 0.010568], [2.778053, 5.606543, 0.010568], [1.397581, 1.351382, 1.991362], [9.753867, 1.406382, 1.915114], [9.752574, 4.247241, 1.991362], [4.237148, 4.193533, 1.991362], [6.913007, 1.40509, 1.991362], [2.7296, 2.788777, 3.892589], [2.799753, 5.525553, 3.892589], [8.360937, -2.772407, 4.246631], [8.350402, 0.07307, 3.892589], [8.420555, 2.809846, 3.892589], [3.112002, 6.462302, 14.019961], [8.038153, -0.863679, 14.019961], [7.483805, 3.122096, 14.019961], [9.753867, 1.406382, 14.374003], [3.66635, 2.476527, 14.019961], [7.84699, 1.093762, 12.118734], [1.708908, 2.285364, 12.118734], [9.441247, 3.313259, 12.118734], [3.303165, 4.504861, 12.118734], [8.360937, -2.772407, 12.042486], [9.753867, 1.406382, 10.13794], [3.614577, 2.542481, 10.13794], [3.046048, 6.41053, 10.13794], [8.104107, -0.811906, 10.13794], [7.535578, 3.056142, 10.13794], [3.303165, 4.504861, 8.157147], [5.575078, 2.799312, 8.233395], [7.84699, 1.093762, 8.157147], [1.708908, 2.285364, 8.157147], [9.441247, 3.313259, 8.157147], [8.038153, -0.863679, 6.255919], [7.483805, 3.122096, 6.255919], [9.753867, 1.406382, 5.901878], [3.66635, 2.476527, 6.255919], [3.112002, 6.462302, 6.255919], [2.848836, 0.023987, 16.383291], [8.301319, 5.574636, 16.383291], [5.585612, -0.046166, 16.383291], [8.360937, -2.772407, 16.02925], [5.564543, 5.644789, 16.383291], [4.180856, 1.461382, 18.284519], [7.023007, -1.378185, 18.284519], [4.127148, 6.976808, 18.284519], [6.969299, 4.137241, 18.284519], [4.182148, -1.379477, 18.360767], [5.575078, 2.799312, 0.010568], [5.586243, 5.563799, 0.010568], [2.767846, 0.002287, 0.010568], [8.382309, 5.596336, 0.010568], [5.563913, 0.034825, 0.010568], [6.969299, 4.137241, 1.991362], [4.182148, -1.379477, 1.915114], [4.180856, 1.461382, 1.991362], [7.023007, -1.378185, 1.991362], [4.127148, 6.976808, 1.991362], [8.301319, 5.574636, 3.892589], [5.585612, -0.046166, 3.892589], [5.575078, 2.799312, 4.246631], [5.564543, 5.644789, 3.892589], [2.848836, 0.023987, 3.892589], [5.897862, 0.890584, 14.019961], [5.252293, 4.70804, 14.019961], [1.912087, 0.336237, 14.019961], [4.182148, -1.379477, 14.374003], [9.238068, 5.262387, 14.019961], [5.06113, 6.665481, 12.118734], [7.280627, 5.071224, 12.118734], [3.869528, 0.5274, 12.118734], [6.089025, -1.066858, 12.118734], [5.575078, 2.799312, 12.042486], [4.182148, -1.379477, 10.13794], [9.186296, 5.328341, 10.13794], [5.831908, 0.838811, 10.13794], [5.318247, 4.759812, 10.13794], [1.963859, 0.270283, 10.13794], [6.089025, -1.066858, 8.157147], [8.360937, -2.772407, 8.233395], [5.06113, 6.665481, 8.157147], [7.280627, 5.071224, 8.157147], [3.869528, 0.5274, 8.157147], [5.252293, 4.70804, 6.255919], [1.912087, 0.336237, 6.255919], [4.182148, -1.379477, 5.901878], [9.238068, 5.262387, 6.255919], [5.897862, 0.890584, 6.255919]]}}, {"cell": "Σ5(100) twist boundary with one Ti", "site": "in place of one Pt, 0.0 Å from site 4, 12 neighbours at 2.71–2.73 Å and the next at 3.96", "energy_from_the_grain_eV": -0.182, "k_mesh": [4, 4, 2], "energy_eV": -1243644.362559619, "stress_GPa": [[2.5184, -0.0, -0.0], [-0.0, 2.5184, 0.0], [-0.0, 0.0, -0.9199]], "total_site_moment_bohr_magnetons": 0.0, "start_made_by": "relaxation in the learned potential PET-OMat", "start_angstrom": {"symbols": ["Pt", "Pt", "Pt", "Pt", "Pt", "Pt", "Pt", "Pt", "Pt", "Pt", "Ti", "Pt", "Pt", "Pt", "Pt", "Pt", "Pt", "Pt", "Pt", "Pt", "Pt", "Pt", "Pt", "Pt", "Pt", "Pt", "Pt", "Pt", "Pt", "Pt", "Pt", "Pt", "Pt", "Pt", "Pt", "Pt", "Pt", "Pt", "Pt", "Pt", "Pt", "Pt", "Pt", "Pt", "Pt", "Pt", "Pt", "Pt", "Pt", "Pt", "Pt", "Pt", "Pt", "Pt", "Pt", "Pt", "Pt", "Pt", "Pt", "Pt", "Pt", "Pt", "Pt", "Pt", "Pt", "Pt", "Pt", "Pt", "Pt", "Pt", "Pt", "Pt", "Pt", "Pt", "Pt", "Pt", "Pt", "Pt", "Pt", "Pt", "Pt", "Pt", "Pt", "Pt", "Pt", "Pt", "Pt", "Pt", "Pt", "Pt", "Pt", "Pt", "Pt", "Pt", "Pt", "Pt", "Pt", "Pt", "Pt", "Pt"], "cell": [[8.357578, -2.785859, 0.0], [2.785859, 8.357578, 0.0], [0.0, 0.0, 20.254744]], "positions": [[8.399222, 2.780826, 16.386942], [2.752367, 2.824735, 16.386942], [2.797846, 5.553586, 16.407344], [5.575795, 2.80278, 16.02826], [8.353743, 0.051975, 16.407344], [9.767063, 4.272316, 18.318873], [4.235469, 4.212062, 18.296233], [6.916121, 1.393499, 18.296233], [1.384526, 1.333243, 18.318873], [1.397006, 4.19571, 18.378422], [8.361654, -2.768938, 0.015311], [8.398218, -0.052503, 0.015311], [8.330921, 2.80581, 0.015311], [2.820668, 2.799751, 0.015311], [2.753371, 5.658064, 0.015311], [1.384526, 1.333243, 1.966492], [9.754584, 1.409851, 1.906943], [9.767063, 4.272316, 1.966492], [4.235469, 4.212062, 1.989132], [6.916121, 1.393499, 1.989132], [2.752367, 2.824735, 3.898423], [2.797846, 5.553586, 3.878021], [8.361654, -2.768938, 4.239959], [8.353743, 0.051975, 3.878021], [8.399222, 2.780826, 3.898423], [3.105963, 6.46249, 14.028467], [8.045626, -0.85693, 14.028467], [7.484498, 3.137324, 14.019807], [9.754584, 1.409851, 14.391671], [3.667091, 2.468237, 14.019807], [7.851628, 1.098062, 12.122301], [1.709843, 2.285924, 12.125936], [9.441745, 3.319636, 12.125936], [3.299961, 4.507499, 12.122301], [8.361654, -2.768938, 12.050492], [9.754584, 1.409851, 10.142683], [3.613381, 2.544272, 10.142683], [3.043212, 6.415205, 10.142683], [8.108378, -0.809643, 10.142683], [7.538208, 3.061289, 10.142683], [3.299961, 4.507499, 8.163064], [5.575795, 2.80278, 8.241118], [7.851628, 1.098062, 8.163064], [1.709843, 2.285924, 8.159429], [9.441745, 3.319636, 8.159429], [8.045626, -0.85693, 6.256898], [7.484498, 3.137324, 6.265558], [9.754584, 1.409851, 5.893694], [3.667091, 2.468237, 6.265558], [3.105963, 6.46249, 6.256898], [2.824989, 0.024832, 16.407344], [8.3266, 5.580728, 16.407344], [5.553841, -0.020647, 16.386942], [8.361654, -2.768938, 16.045406], [5.597749, 5.626208, 16.386942], [4.166513, 1.462454, 18.296233], [7.045332, -1.388488, 18.318873], [4.106258, 6.994048, 18.318873], [6.985076, 4.143106, 18.296233], [4.182865, -1.376009, 18.378422], [5.575795, 2.80278, 0.015311], [5.572765, 5.557908, 0.015311], [2.720511, -0.019643, 0.015311], [8.431078, 5.625204, 0.015311], [5.578825, 0.047654, 0.015311], [6.985076, 4.143106, 1.989132], [4.182865, -1.376009, 1.906943], [4.166513, 1.462454, 1.989132], [7.045332, -1.388488, 1.966492], [4.106258, 6.994048, 1.966492], [8.3266, 5.580728, 3.878021], [5.553841, -0.020647, 3.898423], [5.575795, 2.80278, 4.257105], [5.597749, 5.626208, 3.898423], [2.824989, 0.024832, 3.878021], [5.910338, 0.894077, 14.019807], [5.241251, 4.711485, 14.019807], [1.916085, 0.33295, 14.028467], [4.182865, -1.376009, 14.391671], [9.235504, 5.272612, 14.028467], [5.058939, 6.668731, 12.125936], [7.280513, 5.078614, 12.122301], [3.871076, 0.526948, 12.122301], [6.092651, -1.063171, 12.125936], [5.575795, 2.80278, 12.044247], [4.182865, -1.376009, 10.142683], [9.18822, 5.335363, 10.142683], [5.834303, 0.840366, 10.142683], [5.317286, 4.765194, 10.142683], [1.96337, 0.270198, 10.142683], [6.092651, -1.063171, 8.159429], [8.361654, -2.768938, 8.234873], [5.058939, 6.668731, 8.159429], [7.280513, 5.078614, 8.163064], [3.871076, 0.526948, 8.163064], [5.241251, 4.711485, 6.265558], [1.916085, 0.33295, 6.256898], [4.182865, -1.376009, 5.893694], [9.235504, 5.272612, 6.256898], [5.910338, 0.894077, 6.265558]]}, "relaxed_by_dft_angstrom": {"symbols": ["Pt", "Pt", "Pt", "Pt", "Pt", "Pt", "Pt", "Pt", "Pt", "Pt", "Ti", "Pt", "Pt", "Pt", "Pt", "Pt", "Pt", "Pt", "Pt", "Pt", "Pt", "Pt", "Pt", "Pt", "Pt", "Pt", "Pt", "Pt", "Pt", "Pt", "Pt", "Pt", "Pt", "Pt", "Pt", "Pt", "Pt", "Pt", "Pt", "Pt", "Pt", "Pt", "Pt", "Pt", "Pt", "Pt", "Pt", "Pt", "Pt", "Pt", "Pt", "Pt", "Pt", "Pt", "Pt", "Pt", "Pt", "Pt", "Pt", "Pt", "Pt", "Pt", "Pt", "Pt", "Pt", "Pt", "Pt", "Pt", "Pt", "Pt", "Pt", "Pt", "Pt", "Pt", "Pt", "Pt", "Pt", "Pt", "Pt", "Pt", "Pt", "Pt", "Pt", "Pt", "Pt", "Pt", "Pt", "Pt", "Pt", "Pt", "Pt", "Pt", "Pt", "Pt", "Pt", "Pt", "Pt", "Pt", "Pt", "Pt"], "cell": [[8.357578, -2.785859, 0.0], [2.785859, 8.357578, 0.0], [0.0, 0.0, 20.254744]], "positions": [[8.390501, 2.780875, 16.391578], [2.761089, 2.824685, 16.391578], [2.793838, 5.555404, 16.407323], [5.575795, 2.80278, 16.02895], [8.357752, 0.050157, 16.407323], [9.769016, 4.270585, 18.316954], [4.230862, 4.21079, 18.298951], [6.920727, 1.394771, 18.298951], [1.382574, 1.334976, 18.316954], [1.397006, 4.19571, 18.382423], [8.361654, -2.768938, 0.015311], [8.403629, -0.056523, 0.015311], [8.323804, 2.805451, 0.015311], [2.827785, 2.80011, 0.015311], [2.74796, 5.662084, 0.015311], [1.382574, 1.334976, 1.968411], [9.754584, 1.409851, 1.902942], [9.769016, 4.270585, 1.968411], [4.230862, 4.21079, 1.986414], [6.920727, 1.394771, 1.986414], [2.761089, 2.824685, 3.893788], [2.793838, 5.555404, 3.878043], [8.361654, -2.768938, 4.251586], [8.357752, 0.050157, 3.878043], [8.390501, 2.780875, 3.893788], [3.101342, 6.458738, 14.026291], [8.050247, -0.853177, 14.026291], [7.487371, 3.136696, 14.020607], [9.754584, 1.409851, 14.39311], [3.664218, 2.468865, 14.020607], [7.851795, 1.100002, 12.122392], [1.708991, 2.284778, 12.124866], [9.442598, 3.320783, 12.124866], [3.299794, 4.505558, 12.122392], [8.361654, -2.768938, 12.048561], [9.754584, 1.409851, 10.142683], [3.614059, 2.544643, 10.142683], [3.044284, 6.414207, 10.142683], [8.107305, -0.808647, 10.142683], [7.53753, 3.060918, 10.142683], [3.299794, 4.505558, 8.162973], [5.575795, 2.80278, 8.239016], [7.851795, 1.100002, 8.162973], [1.708991, 2.284778, 8.1605], [9.442598, 3.320783, 8.1605], [8.050247, -0.853177, 6.259075], [7.487371, 3.136696, 6.264758], [9.754584, 1.409851, 5.892255], [3.664218, 2.468865, 6.264758], [3.101342, 6.458738, 6.259075], [2.823171, 0.020823, 16.407323], [8.328418, 5.584737, 16.407323], [5.55389, -0.011926, 16.391578], [8.361654, -2.768938, 16.03378], [5.5977, 5.617486, 16.391578], [4.167785, 1.457848, 18.298951], [7.043599, -1.390441, 18.316954], [4.10799, 6.996001, 18.316954], [6.983804, 4.147713, 18.298951], [4.182865, -1.376009, 18.382423], [5.575795, 2.80278, 0.015311], [5.573124, 5.55079, 0.015311], [2.716491, -0.025054, 0.015311], [8.435098, 5.630615, 0.015311], [5.578465, 0.054771, 0.015311], [6.983804, 4.147713, 1.986414], [4.182865, -1.376009, 1.902942], [4.167785, 1.457848, 1.986414], [7.043599, -1.390441, 1.968411], [4.10799, 6.996001, 1.968411], [8.328418, 5.584737, 3.878043], [5.55389, -0.011926, 3.893788], [5.575795, 2.80278, 4.256415], [5.5977, 5.617486, 3.893788], [2.823171, 0.020823, 3.878043], [5.90971, 0.891204, 14.020607], [5.241879, 4.714357, 14.020607], [1.919837, 0.328328, 14.026291], [4.182865, -1.376009, 14.39311], [9.231752, 5.277233, 14.026291], [5.057792, 6.669584, 12.124866], [7.278573, 5.078781, 12.122392], [3.873017, 0.52678, 12.122392], [6.093797, -1.064023, 12.124866], [5.575795, 2.80278, 12.046349], [4.182865, -1.376009, 10.142683], [9.187222, 5.334291, 10.142683], [5.833932, 0.841045, 10.142683], [5.317657, 4.764516, 10.142683], [1.964368, 0.27127, 10.142683], [6.093797, -1.064023, 8.1605], [8.361654, -2.768938, 8.236804], [5.057792, 6.669584, 8.1605], [7.278573, 5.078781, 8.162973], [3.873017, 0.52678, 8.162973], [5.241879, 4.714357, 6.264758], [1.919837, 0.328328, 6.259075], [4.182865, -1.376009, 5.892255], [9.231752, 5.277233, 6.259075], [5.90971, 0.891204, 6.264758]]}}, {"cell": "Σ5(100) twist boundary with one Ti", "site": "in place of one Pt, 0.1 Å from site 1, with like sites only 2.56 Å apart, 10 neighbours at 2.46–2.82 Å and the next at 3.52", "energy_from_the_grain_eV": 0.345, "k_mesh": [4, 4, 2], "energy_eV": -1243643.8348103783, "stress_GPa": [[2.5038, -0.0918, 0.0965], [-0.0918, 2.4717, 0.008], [0.0965, 0.008, -0.8554]], "total_site_moment_bohr_magnetons": 0.0, "start_made_by": "relaxation in the learned potential PET-OMat", "start_angstrom": {"symbols": ["Pt", "Pt", "Pt", "Pt", "Pt", "Pt", "Pt", "Pt", "Pt", "Pt", "Pt", "Pt", "Pt", "Pt", "Pt", "Pt", "Pt", "Pt", "Pt", "Pt", "Pt", "Pt", "Pt", "Pt", "Pt", "Pt", "Pt", "Pt", "Pt", "Pt", "Pt", "Pt", "Pt", "Pt", "Pt", "Pt", "Pt", "Pt", "Pt", "Pt", "Pt", "Pt", "Pt", "Pt", "Pt", "Pt", "Pt", "Pt", "Pt", "Pt", "Pt", "Pt", "Pt", "Pt", "Pt", "Pt", "Pt", "Pt", "Pt", "Pt", "Pt", "Pt", "Pt", "Pt", "Pt", "Pt", "Pt", "Pt", "Pt", "Pt", "Pt", "Pt", "Pt", "Pt", "Pt", "Pt", "Pt", "Pt", "Pt", "Pt", "Pt", "Pt", "Pt", "Pt", "Pt", "Pt", "Pt", "Pt", "Pt", "Pt", "Pt", "Pt", "Pt", "Pt", "Pt", "Pt", "Pt", "Pt", "Ti", "Pt"], "cell": [[8.357578, -2.785859, 0.0], [2.785859, 8.357578, 0.0], [0.0, 0.0, 20.254744]], "positions": [[8.42828, 2.813195, 16.385911], [2.737495, 2.797394, 16.391991], [2.806705, 5.530349, 16.389464], [5.581992, 2.803075, 16.034974], [8.361834, 0.073928, 16.390719], [9.760652, 4.252698, 18.293271], [4.250917, 4.199746, 18.291328], [6.925607, 1.407435, 18.291577], [1.404869, 1.357923, 18.29191], [1.406805, 4.203132, 18.368546], [8.365671, -2.763847, 0.023511], [8.384437, 0.002957, 0.016524], [8.351027, 2.7976, 0.025368], [2.827875, 2.822011, 0.013037], [2.796242, 5.616405, 0.01923], [1.411552, 1.365727, 1.990621], [9.773356, 1.416649, 1.920645], [9.766936, 4.25631, 2.006707], [4.260083, 4.193189, 2.000023], [6.927048, 1.408471, 2.005097], [2.745441, 2.785644, 3.89821], [2.8325, 5.52365, 3.90265], [8.337613, -2.752315, 4.263679], [8.380385, 0.090579, 3.903368], [8.448202, 2.822972, 3.903064], [3.103455, 6.468986, 14.02571], [8.03426, -0.863931, 14.027149], [7.481713, 3.129649, 14.024826], [9.748783, 1.406156, 14.376438], [3.666687, 2.473968, 14.031178], [7.842475, 1.098031, 12.116695], [1.703318, 2.268835, 12.131317], [9.426203, 3.321025, 12.112622], [3.267214, 4.508096, 12.136827], [8.357487, -2.773732, 12.039743], [9.740095, 1.400816, 10.139124], [3.605394, 2.550672, 10.147962], [3.022475, 6.417729, 10.123049], [8.092402, -0.813503, 10.128216], [7.525485, 3.066959, 10.125409], [3.278582, 4.531464, 8.13529], [5.565213, 2.806717, 8.237805], [7.829746, 1.086799, 8.148781], [1.692773, 2.293181, 8.162494], [9.420578, 3.363778, 8.100273], [7.978153, -0.892264, 6.235874], [7.476803, 3.108053, 6.257309], [9.766907, 1.463892, 5.911667], [3.653942, 2.47845, 6.272036], [3.062615, 6.552847, 6.237227], [2.856381, 0.030004, 16.388303], [8.309222, 5.579703, 16.390512], [5.59632, -0.041326, 16.385104], [8.362963, -2.771275, 16.036251], [5.57108, 5.648661, 16.386992], [4.192784, 1.464888, 18.287336], [7.029293, -1.372893, 18.293592], [4.134465, 6.982677, 18.290471], [6.980923, 4.139328, 18.291416], [4.187908, -1.375632, 18.366572], [5.587727, 2.796659, 0.015082], [5.601695, 5.566634, 0.0217], [2.769518, 0.013711, 0.008083], [8.389549, 5.601238, 0.021271], [5.571985, 0.035154, 0.019569], [6.98891, 4.142824, 2.009466], [4.187782, -1.370783, 1.92304], [4.195402, 1.457248, 2.000395], [7.030821, -1.374443, 2.003384], [4.14232, 6.986112, 2.004104], [8.373952, 5.550112, 3.984373], [5.601577, -0.074918, 3.898641], [5.595803, 2.77861, 4.258907], [5.601901, 5.642432, 3.889444], [2.853204, 0.02238, 3.904887], [5.900256, 0.894977, 14.017783], [5.244426, 4.715027, 14.024535], [1.913817, 0.333607, 14.025251], [4.183519, -1.377828, 14.380125], [9.233662, 5.266948, 14.021315], [5.05039, 6.667137, 12.116961], [7.271029, 5.079283, 12.117996], [3.883652, 0.525825, 12.1307], [6.093088, -1.067613, 12.114543], [5.564522, 2.828488, 12.056075], [4.179803, -1.386737, 10.130733], [9.174692, 5.325963, 10.131769], [5.828779, 0.856605, 10.153472], [5.27548, 4.766708, 10.149367], [1.97516, 0.269769, 10.150604], [6.070217, -1.115863, 8.125749], [8.332502, -2.75755, 8.213746], [5.04423, 6.663758, 8.147767], [7.278182, 5.065876, 8.123521], [3.862369, 0.524372, 8.174498], [5.253712, 4.679555, 6.244179], [1.896573, 0.366966, 6.262746], [4.192228, -1.456294, 5.917133], [9.20425, 5.297486, 6.310373], [5.844182, 0.845609, 6.268244]]}, "relaxed_by_dft_angstrom": {"symbols": ["Pt", "Pt", "Pt", "Pt", "Pt", "Pt", "Pt", "Pt", "Pt", "Pt", "Pt", "Pt", "Pt", "Pt", "Pt", "Pt", "Pt", "Pt", "Pt", "Pt", "Pt", "Pt", "Pt", "Pt", "Pt", "Pt", "Pt", "Pt", "Pt", "Pt", "Pt", "Pt", "Pt", "Pt", "Pt", "Pt", "Pt", "Pt", "Pt", "Pt", "Pt", "Pt", "Pt", "Pt", "Pt", "Pt", "Pt", "Pt", "Pt", "Pt", "Pt", "Pt", "Pt", "Pt", "Pt", "Pt", "Pt", "Pt", "Pt", "Pt", "Pt", "Pt", "Pt", "Pt", "Pt", "Pt", "Pt", "Pt", "Pt", "Pt", "Pt", "Pt", "Pt", "Pt", "Pt", "Pt", "Pt", "Pt", "Pt", "Pt", "Pt", "Pt", "Pt", "Pt", "Pt", "Pt", "Pt", "Pt", "Pt", "Pt", "Pt", "Pt", "Pt", "Pt", "Pt", "Pt", "Pt", "Pt", "Ti", "Pt"], "cell": [[8.357578, -2.785859, 0.0], [2.785859, 8.357578, 0.0], [0.0, 0.0, 20.254744]], "positions": [[8.42467, 2.812822, 16.387305], [2.73561, 2.797645, 16.389157], [2.802447, 5.532129, 16.390678], [5.58173, 2.805544, 16.037185], [8.357354, 0.073139, 16.389993], [9.759235, 4.251532, 18.292659], [4.246942, 4.198349, 18.291535], [6.926168, 1.408191, 18.292869], [1.399571, 1.363617, 18.290696], [1.408098, 4.205145, 18.368346], [8.3658, -2.763162, 0.020681], [8.381484, 0.005244, 0.017153], [8.351147, 2.79874, 0.024684], [2.825187, 2.821696, 0.014646], [2.796253, 5.614956, 0.020463], [1.407619, 1.367127, 1.991944], [9.770558, 1.413902, 1.924593], [9.770994, 4.250674, 2.003942], [4.257653, 4.191219, 2.002042], [6.924548, 1.413005, 2.007546], [2.738902, 2.788371, 3.903226], [2.837851, 5.52555, 3.899757], [8.34523, -2.753516, 4.238897], [8.367198, 0.090507, 3.909328], [8.440022, 2.820801, 3.904477], [3.101847, 6.468859, 14.02847], [8.043831, -0.860031, 14.022853], [7.484277, 3.130446, 14.024463], [9.751013, 1.408045, 14.373414], [3.66879, 2.477195, 14.030224], [7.841289, 1.1019, 12.114151], [1.704304, 2.272145, 12.13164], [9.428541, 3.323931, 12.113055], [3.271125, 4.508698, 12.138672], [8.359801, -2.771289, 12.039773], [9.741741, 1.405532, 10.140537], [3.608166, 2.549052, 10.154166], [3.022684, 6.418595, 10.129916], [8.091889, -0.813494, 10.128108], [7.529953, 3.071695, 10.116739], [3.27724, 4.521087, 8.143271], [5.563786, 2.80724, 8.241415], [7.831975, 1.088138, 8.148334], [1.693147, 2.28561, 8.169077], [9.429183, 3.365113, 8.087953], [7.990067, -0.893223, 6.237955], [7.468686, 3.098075, 6.261548], [9.77225, 1.455352, 5.90958], [3.64949, 2.47845, 6.274285], [3.06554, 6.545013, 6.240485], [2.849935, 0.029472, 16.39296], [8.306445, 5.578151, 16.39029], [5.591741, -0.038717, 16.387053], [8.361593, -2.770481, 16.037941], [5.568701, 5.648247, 16.38794], [4.191319, 1.46435, 18.286946], [7.024782, -1.374168, 18.291875], [4.134208, 6.984954, 18.292067], [6.975867, 4.140608, 18.291167], [4.187355, -1.37486, 18.366533], [5.584533, 2.79524, 0.015283], [5.601613, 5.566472, 0.017425], [2.77079, 0.017254, 0.005255], [8.390046, 5.599301, 0.020946], [5.573441, 0.035151, 0.020867], [6.989024, 4.146236, 2.00749], [4.189672, -1.371553, 1.919938], [4.191778, 1.457345, 2.004201], [7.030075, -1.374066, 2.003381], [4.150607, 6.983719, 1.998253], [8.390857, 5.553407, 3.979193], [5.586916, -0.073787, 3.897864], [5.589106, 2.772702, 4.259833], [5.613617, 5.631921, 3.889932], [2.844662, 0.016325, 3.904592], [5.903962, 0.89502, 14.019031], [5.249591, 4.715929, 14.026108], [1.918092, 0.33108, 14.027586], [4.188182, -1.375615, 14.381789], [9.236985, 5.272179, 14.023087], [5.052806, 6.670316, 12.123583], [7.272399, 5.079618, 12.119423], [3.888592, 0.525244, 12.13504], [6.09682, -1.072278, 12.116885], [5.569829, 2.830665, 12.054655], [4.185419, -1.386707, 10.131869], [9.171598, 5.324008, 10.128217], [5.83572, 0.850777, 10.153186], [5.281922, 4.770799, 10.151147], [1.977529, 0.269237, 10.156016], [6.072116, -1.122195, 8.11177], [8.329568, -2.760899, 8.213319], [5.034741, 6.667378, 8.156243], [7.27001, 5.069897, 8.107995], [3.870623, 0.526624, 8.180753], [5.241536, 4.681117, 6.247899], [1.902962, 0.359745, 6.266446], [4.172135, -1.443684, 5.925476], [9.211006, 5.298265, 6.287855], [5.844773, 0.851624, 6.266041]]}}], "run_times": ["r²SCAN equation of state in the DFT code (1 atoms): 10 s on 16 vCPUs (Intel Xeon).", "vibrations with the learned potential PET-OMat (108 atoms): 93 s on 16 vCPUs (AMD EPYC).", "search for sites, and vibrations, with the learned potential PET-OMat, 4 runs (88 to 108 atoms): 121 to 250 s each on 16 vCPUs (AMD EPYC).", "r²SCAN relaxation, 12 runs (88 to 108 atoms): 51 to 472 s each on 16 vCPUs (AMD EPYC, Intel Xeon).", "search for the boundary's structure with the learned potential PET-OMat, 3 runs (88 to 100 atoms): 73 to 100 s each on 16 vCPUs (AMD EPYC).", "r²SCAN relaxation (100 atoms): 260 s on 60 vCPUs (Intel Xeon)."]}